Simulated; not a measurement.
{"material": "B in Ag at 900 K", "family": "solutes at the grain boundaries of a chip's metals", "design": {"metal": "Ag", "solute": "B", "kelvin": 900}, "subject": "A solute's segregation to high-angle grain boundaries of a metal", "method": "The DFT code: r²SCAN with PAW at 420 eV and Gaussian smearing of 0.2 eV, extrapolated to none, with spin where the host is Ni, and a starting spin on solutes that may keep one. One solute lies in a cube of 108 atoms, or at one of three high-angle boundaries in a periodic bicrystal of 88 to 100. The learned potential PET-OMat (or PET-MAD, for O and F in Ni) picks up to four sites at each, and DFT relaxes them. The boundaries' widths, the harmonic vibrations and the thermal expansion come from such a potential. White and Coghlan's isotherm combines the sites. Each energy is corrected, from DFT's stress, for the strain that the cell would release if the grain could swell or the boundary widen. The boundary's stiffness is the potential's.", "check_against_measurements": {"summary": "Fourteen pairs, eleven in Cu or Ni and one each in Al, Pt and Nb, were compared with tracer diffusion, Auger spectra, microanalysis and boundary energies (among them Divinski and co-workers' on Ag, Bi, Ge and Ni in Cu), whose methods can differ by 0.3 eV, and by 0.9 for Fe in Cu. The change between two solutes, which was tested only in Cu and Ni, was 0.28 eV off, against 0.46 for predicting no change (in Cu alone, 0.27 against 0.34), with 17 of 18 large changes in the right direction, and our values were on average 0.2 eV too strong, and up to 0.5, or 0.7 for Co in Nb, a metal that isn't offered because one of our boundaries in it is unsound. The measured values were about 0.6 of ours, so the error grows with the strength, and none stronger than −1.1 eV was checked outside Fe. In Fe, which isn't offered, ten pairs did worse than predicting no change (0.55 against 0.35). Six more pairs, whose measurements are probably only bounds, came out 0.2 to 0.7 eV stronger than those, and nothing checks a solute in Ag, the deepest site or the added volume. The clean boundaries' energies, which the reports print, failed a check against hot metals (0.92 J/m² in Cu, against 0.63).", "properties": {"free energy of segregation to the boundaries": {"bar": "missed, with an error in a change of 0.28 eV on the fourteen pairs that we picked after seeing the measurements and before calculating, which is just at the bar and beats the 0.46 of predicting no change, and of 0.47 eV, with 12 of 18 large changes in the right direction, under the rules as first written, where predicting no change gives 0.39", "least_change_taken_as_resolved": "0.55 eV"}}, "failed": {"a clean boundary's energy": "an error in a change of 0.60 in the logarithm, against a bar of 0.30 and 0.50 for predicting no change"}}, "limits": "Three ordered boundaries stand for a polycrystal's. The sites fill independently, so solutes neither attract nor repel one another, beyond their own images 7 to 10 Å away. Whether the solute would dissolve or precipitate isn't tested. A site is set aside if the boundary rebuilds around it and stays so without the solute. In the small cell one grain can slide about 1 Å towards a solute. Such sites are kept, and their number is rough. A solute with no preference comes out near −0.05 eV, since the sites that are counted can make several monolayers. A solute with spin starts from one state in each cell, and no lower one is sought. In test cells of non-magnetic metals, of which only Cu's had a grain boundary, other starts lowered none by more than 0.13 eV, except Co in Au (0.7 eV).", "values": [{"property": "volume that one dissolved atom adds", "value": 10.963, "unit": "Å³"}, {"property": "free energy of segregation to the boundaries", "value": -0.231, "unit": "eV"}, {"property": "segregation energy at the deepest site that was calculated", "value": -0.742, "unit": "eV"}], "free_energy_of_segregation_eV_by_kelvin": {"400": -0.44, "500": -0.392, "600": -0.347, "700": -0.304, "800": -0.265, "900": -0.231}, "report": "Ag is fcc here, with a = 4.105 Å and a bulk modulus of 102 GPa.\nIn the grain, B (interstitial, 6 neighbours at 2.18 Å and the next at 3.58) changes the volume by +10.96 Å³, or +63% of one Ag atom's. The learned potential PET-OMat relaxed that cell, and r²SCAN relaxed it further.\nThe energy to move one B from the grain to each site, without vibrations, so that a negative one attracts it. The learned potential PET-OMat picked and first relaxed these sites, and r²SCAN in the DFT code relaxed them further wherever its forces asked for that. A site's number names a place in that clean boundary, and is the same for every solute in this metal. Its count can take in other sites that are nearly alike.\n  Σ5(210) tilt, clean 0.58 J/m² at 0 K:\n    -0.62 eV, counted as 5.3 sites/nm² (interstitial, 7 neighbours at 2.34–2.46 Å and the next at 3.15)\n    -0.54 eV, counted as 5.3 sites/nm² (interstitial, 6 neighbours at 2.23–2.25 Å and the next at 3.71)\n    -0.40 eV, counted as 5.3 sites/nm² (in place of one Ag, 2.2 Å from site 1, with like sites only 2.62 Å apart, 6 neighbours at 2.28–2.34 Å and the next at 2.96)\n  Σ9(221) tilt, clean 0.45 J/m² at 0 K:\n    -0.43 eV, counted as 7.9 sites/nm² (interstitial, with like sites only 2.89 Å apart, 8 neighbours at 2.25–2.66 Å and the next at 3.63)\n    -0.20 eV, counted as 4.0 sites/nm² (interstitial, with like sites only 2.48 Å apart, 7 neighbours at 2.18–2.78 Å and the next at 3.38), with an unstable mode in the potential\n    -0.04 eV, counted as 7.9 sites/nm² (interstitial, with like sites only 2.89 Å apart, 6 neighbours at 2.18–2.21 Å and the next at 3.42)\n    -0.00 eV, counted as 4.0 sites/nm² (in place of one Ag, 0.8 Å from site 1, with like sites only 2.90 Å apart, 5 neighbours at 2.24–2.35 Å and the next at 2.76)\n  Σ5(100) twist, clean 0.47 J/m² at 0 K:\n    -0.74 eV, counted as 9.5 sites/nm² (interstitial, 8 neighbours at 2.29–2.54 Å and the next at 3.27)\n    -0.14 eV, counted as 4.7 sites/nm² (interstitial, 6 neighbours at 2.17–2.32 Å and the next at 3.46)\n    -0.07 eV, counted as 14.2 sites/nm² (in place of one Ag, 0.9 Å from site 1, with like sites only 2.71 Å apart, 8 neighbours at 2.33–2.60 Å and the next at 3.07)\n    -0.03 eV, counted as 19.0 sites/nm² (interstitial, 6 neighbours at 2.17–2.21 Å and the next at 3.41)\n    Sites set aside, since the metal stayed rebuilt in the potential once the solute was gone: 1.\nTo the three boundaries together, at 900 K and a quarter of a monolayer, the free energy of segregation is -0.23 eV. It would be -0.58 without the vibrations and thermal expansion, which are the learned potential's, on the structures that it relaxed.", "cells": [{"cell": "clean grain", "dft_version": "0.2.0", "k_mesh": [6, 6, 6], "energy_eV": -821225.5032094361, "stress_GPa": [[0.0319, -0.0, 0.0], [-0.0, 0.0319, -0.0], [0.0, -0.0, 0.0319]], "total_site_moment_bohr_magnetons": 0.0, "start_made_by": "the ideal lattice", "start_angstrom": {"symbols": ["Ag", "Ag", "Ag", "Ag", "Ag", "Ag", "Ag", "Ag", "Ag", "Ag", "Ag", "Ag", "Ag", "Ag", "Ag", "Ag", "Ag", "Ag", "Ag", "Ag", "Ag", "Ag", "Ag", "Ag", "Ag", "Ag", "Ag", "Ag", "Ag", "Ag", "Ag", "Ag", "Ag", "Ag", "Ag", "Ag", "Ag", "Ag", "Ag", "Ag", "Ag", "Ag", "Ag", "Ag", "Ag", "Ag", "Ag", "Ag", "Ag", "Ag", "Ag", "Ag", "Ag", "Ag", "Ag", "Ag", "Ag", "Ag", "Ag", "Ag", "Ag", "Ag", "Ag", "Ag", "Ag", "Ag", "Ag", "Ag", "Ag", "Ag", "Ag", "Ag", "Ag", "Ag", "Ag", "Ag", "Ag", "Ag", "Ag", "Ag", "Ag", "Ag", "Ag", "Ag", "Ag", "Ag", "Ag", "Ag", "Ag", "Ag", "Ag", "Ag", "Ag", "Ag", "Ag", "Ag", "Ag", "Ag", "Ag", "Ag", "Ag", "Ag", "Ag", "Ag", "Ag", "Ag", "Ag", "Ag"], "cell": [[12.3144, 0.0, 0.0], [0.0, 12.3144, 0.0], [0.0, 0.0, 12.3144]], "positions": [[0.0, 0.0, 0.0], [0.0, 2.0524, 2.0524], [2.0524, 0.0, 2.0524], [2.0524, 2.0524, 0.0], [0.0, 0.0, 4.1048], [0.0, 2.0524, 6.1572], [2.0524, 0.0, 6.1572], [2.0524, 2.0524, 4.1048], [0.0, 0.0, 8.2096], [0.0, 2.0524, 10.262], [2.0524, 0.0, 10.262], [2.0524, 2.0524, 8.2096], [0.0, 4.1048, 0.0], [0.0, 6.1572, 2.0524], [2.0524, 4.1048, 2.0524], [2.0524, 6.1572, 0.0], [0.0, 4.1048, 4.1048], [0.0, 6.1572, 6.1572], [2.0524, 4.1048, 6.1572], [2.0524, 6.1572, 4.1048], [0.0, 4.1048, 8.2096], [0.0, 6.1572, 10.262], [2.0524, 4.1048, 10.262], [2.0524, 6.1572, 8.2096], [0.0, 8.2096, 0.0], [0.0, 10.262, 2.0524], [2.0524, 8.2096, 2.0524], [2.0524, 10.262, 0.0], [0.0, 8.2096, 4.1048], [0.0, 10.262, 6.1572], [2.0524, 8.2096, 6.1572], [2.0524, 10.262, 4.1048], [0.0, 8.2096, 8.2096], [0.0, 10.262, 10.262], [2.0524, 8.2096, 10.262], [2.0524, 10.262, 8.2096], [4.1048, 0.0, 0.0], [4.1048, 2.0524, 2.0524], [6.1572, 0.0, 2.0524], [6.1572, 2.0524, 0.0], [4.1048, 0.0, 4.1048], [4.1048, 2.0524, 6.1572], [6.1572, 0.0, 6.1572], [6.1572, 2.0524, 4.1048], [4.1048, 0.0, 8.2096], [4.1048, 2.0524, 10.262], [6.1572, 0.0, 10.262], [6.1572, 2.0524, 8.2096], [4.1048, 4.1048, 0.0], [4.1048, 6.1572, 2.0524], [6.1572, 4.1048, 2.0524], [6.1572, 6.1572, 0.0], [4.1048, 4.1048, 4.1048], [4.1048, 6.1572, 6.1572], [6.1572, 4.1048, 6.1572], [6.1572, 6.1572, 4.1048], [4.1048, 4.1048, 8.2096], [4.1048, 6.1572, 10.262], [6.1572, 4.1048, 10.262], [6.1572, 6.1572, 8.2096], [4.1048, 8.2096, 0.0], [4.1048, 10.262, 2.0524], [6.1572, 8.2096, 2.0524], [6.1572, 10.262, 0.0], [4.1048, 8.2096, 4.1048], [4.1048, 10.262, 6.1572], [6.1572, 8.2096, 6.1572], [6.1572, 10.262, 4.1048], [4.1048, 8.2096, 8.2096], [4.1048, 10.262, 10.262], [6.1572, 8.2096, 10.262], [6.1572, 10.262, 8.2096], [8.2096, 0.0, 0.0], [8.2096, 2.0524, 2.0524], [10.262, 0.0, 2.0524], [10.262, 2.0524, 0.0], [8.2096, 0.0, 4.1048], [8.2096, 2.0524, 6.1572], [10.262, 0.0, 6.1572], [10.262, 2.0524, 4.1048], [8.2096, 0.0, 8.2096], [8.2096, 2.0524, 10.262], [10.262, 0.0, 10.262], [10.262, 2.0524, 8.2096], [8.2096, 4.1048, 0.0], [8.2096, 6.1572, 2.0524], [10.262, 4.1048, 2.0524], [10.262, 6.1572, 0.0], [8.2096, 4.1048, 4.1048], [8.2096, 6.1572, 6.1572], [10.262, 4.1048, 6.1572], [10.262, 6.1572, 4.1048], [8.2096, 4.1048, 8.2096], [8.2096, 6.1572, 10.262], [10.262, 4.1048, 10.262], [10.262, 6.1572, 8.2096], [8.2096, 8.2096, 0.0], [8.2096, 10.262, 2.0524], [10.262, 8.2096, 2.0524], [10.262, 10.262, 0.0], [8.2096, 8.2096, 4.1048], [8.2096, 10.262, 6.1572], [10.262, 8.2096, 6.1572], [10.262, 10.262, 4.1048], [8.2096, 8.2096, 8.2096], [8.2096, 10.262, 10.262], [10.262, 8.2096, 10.262], [10.262, 10.262, 8.2096]]}, "relaxed_by_dft_angstrom": {"symbols": ["Ag", "Ag", "Ag", "Ag", "Ag", "Ag", "Ag", "Ag", "Ag", "Ag", "Ag", "Ag", "Ag", "Ag", "Ag", "Ag", "Ag", "Ag", "Ag", "Ag", "Ag", "Ag", "Ag", "Ag", "Ag", "Ag", "Ag", "Ag", "Ag", "Ag", "Ag", "Ag", "Ag", "Ag", "Ag", "Ag", "Ag", "Ag", "Ag", "Ag", "Ag", "Ag", "Ag", "Ag", "Ag", "Ag", "Ag", "Ag", "Ag", "Ag", "Ag", "Ag", "Ag", "Ag", "Ag", "Ag", "Ag", "Ag", "Ag", "Ag", "Ag", "Ag", "Ag", "Ag", "Ag", "Ag", "Ag", "Ag", "Ag", "Ag", "Ag", "Ag", "Ag", "Ag", "Ag", "Ag", "Ag", "Ag", "Ag", "Ag", "Ag", "Ag", "Ag", "Ag", "Ag", "Ag", "Ag", "Ag", "Ag", "Ag", "Ag", "Ag", "Ag", "Ag", "Ag", "Ag", "Ag", "Ag", "Ag", "Ag", "Ag", "Ag", "Ag", "Ag", "Ag", "Ag", "Ag", "Ag"], "cell": [[12.3144, 0.0, 0.0], [0.0, 12.3144, 0.0], [0.0, 0.0, 12.3144]], "positions": [[0.0, 0.0, 0.0], [0.0, 2.0524, 2.0524], [2.0524, 0.0, 2.0524], [2.0524, 2.0524, 0.0], [0.0, 0.0, 4.1048], [0.0, 2.0524, 6.1572], [2.0524, 0.0, 6.1572], [2.0524, 2.0524, 4.1048], [0.0, 0.0, 8.2096], [0.0, 2.0524, 10.262], [2.0524, 0.0, 10.262], [2.0524, 2.0524, 8.2096], [0.0, 4.1048, 0.0], [0.0, 6.1572, 2.0524], [2.0524, 4.1048, 2.0524], [2.0524, 6.1572, 0.0], [0.0, 4.1048, 4.1048], [0.0, 6.1572, 6.1572], [2.0524, 4.1048, 6.1572], [2.0524, 6.1572, 4.1048], [0.0, 4.1048, 8.2096], [0.0, 6.1572, 10.262], [2.0524, 4.1048, 10.262], [2.0524, 6.1572, 8.2096], [0.0, 8.2096, 0.0], [0.0, 10.262, 2.0524], [2.0524, 8.2096, 2.0524], [2.0524, 10.262, 0.0], [0.0, 8.2096, 4.1048], [0.0, 10.262, 6.1572], [2.0524, 8.2096, 6.1572], [2.0524, 10.262, 4.1048], [0.0, 8.2096, 8.2096], [0.0, 10.262, 10.262], [2.0524, 8.2096, 10.262], [2.0524, 10.262, 8.2096], [4.1048, 0.0, 0.0], [4.1048, 2.0524, 2.0524], [6.1572, 0.0, 2.0524], [6.1572, 2.0524, 0.0], [4.1048, 0.0, 4.1048], [4.1048, 2.0524, 6.1572], [6.1572, 0.0, 6.1572], [6.1572, 2.0524, 4.1048], [4.1048, 0.0, 8.2096], [4.1048, 2.0524, 10.262], [6.1572, 0.0, 10.262], [6.1572, 2.0524, 8.2096], [4.1048, 4.1048, 0.0], [4.1048, 6.1572, 2.0524], [6.1572, 4.1048, 2.0524], [6.1572, 6.1572, 0.0], [4.1048, 4.1048, 4.1048], [4.1048, 6.1572, 6.1572], [6.1572, 4.1048, 6.1572], [6.1572, 6.1572, 4.1048], [4.1048, 4.1048, 8.2096], [4.1048, 6.1572, 10.262], [6.1572, 4.1048, 10.262], [6.1572, 6.1572, 8.2096], [4.1048, 8.2096, 0.0], [4.1048, 10.262, 2.0524], [6.1572, 8.2096, 2.0524], [6.1572, 10.262, 0.0], [4.1048, 8.2096, 4.1048], [4.1048, 10.262, 6.1572], [6.1572, 8.2096, 6.1572], [6.1572, 10.262, 4.1048], [4.1048, 8.2096, 8.2096], [4.1048, 10.262, 10.262], [6.1572, 8.2096, 10.262], [6.1572, 10.262, 8.2096], [8.2096, 0.0, 0.0], [8.2096, 2.0524, 2.0524], [10.262, 0.0, 2.0524], [10.262, 2.0524, 0.0], [8.2096, 0.0, 4.1048], [8.2096, 2.0524, 6.1572], [10.262, 0.0, 6.1572], [10.262, 2.0524, 4.1048], [8.2096, 0.0, 8.2096], [8.2096, 2.0524, 10.262], [10.262, 0.0, 10.262], [10.262, 2.0524, 8.2096], [8.2096, 4.1048, 0.0], [8.2096, 6.1572, 2.0524], [10.262, 4.1048, 2.0524], [10.262, 6.1572, 0.0], [8.2096, 4.1048, 4.1048], [8.2096, 6.1572, 6.1572], [10.262, 4.1048, 6.1572], [10.262, 6.1572, 4.1048], [8.2096, 4.1048, 8.2096], [8.2096, 6.1572, 10.262], [10.262, 4.1048, 10.262], [10.262, 6.1572, 8.2096], [8.2096, 8.2096, 0.0], [8.2096, 10.262, 2.0524], [10.262, 8.2096, 2.0524], [10.262, 10.262, 0.0], [8.2096, 8.2096, 4.1048], [8.2096, 10.262, 6.1572], [10.262, 8.2096, 6.1572], [10.262, 10.262, 4.1048], [8.2096, 8.2096, 8.2096], [8.2096, 10.262, 10.262], [10.262, 8.2096, 10.262], [10.262, 10.262, 8.2096]]}}, {"cell": "grain with one B", "site": "interstitial, 6 neighbours at 2.18 Å and the next at 3.58", "energy_from_the_grain_eV": 0.0, "k_mesh": [6, 6, 6], "energy_eV": -821379.6424119356, "stress_GPa": [[-0.5681, -0.0, -0.0], [-0.0, -0.5681, 0.0], [-0.0, 0.0, -0.5681]], "total_site_moment_bohr_magnetons": 0.0, "start_made_by": "relaxation in the learned potential PET-OMat", "start_angstrom": {"symbols": ["Ag", "Ag", "Ag", "Ag", "Ag", "Ag", "Ag", "Ag", "Ag", "Ag", "Ag", "Ag", "Ag", "Ag", "Ag", "Ag", "Ag", "Ag", "Ag", "Ag", "Ag", "Ag", "Ag", "Ag", "Ag", "Ag", "Ag", "Ag", "Ag", "Ag", "Ag", "Ag", "Ag", "Ag", "Ag", "Ag", "Ag", "Ag", "Ag", "Ag", "Ag", "Ag", "Ag", "Ag", "Ag", "Ag", "Ag", "Ag", "Ag", "Ag", "Ag", "Ag", "Ag", "Ag", "Ag", "Ag", "Ag", "Ag", "Ag", "Ag", "Ag", "Ag", "Ag", "Ag", "Ag", "Ag", "Ag", "Ag", "Ag", "Ag", "Ag", "Ag", "Ag", "Ag", "Ag", "Ag", "Ag", "Ag", "Ag", "Ag", "Ag", "Ag", "Ag", "Ag", "Ag", "Ag", "Ag", "Ag", "Ag", "Ag", "Ag", "Ag", "Ag", "Ag", "Ag", "Ag", "Ag", "Ag", "Ag", "Ag", "Ag", "Ag", "Ag", "Ag", "Ag", "Ag", "Ag", "Ag", "B"], "cell": [[12.3144, 0.0, 0.0], [0.0, 12.3144, 0.0], [0.0, 0.0, 12.3144]], "positions": [[-0.112239, 0.002831, 0.005463], [-0.010064, 2.066654, 2.069286], [2.053759, 0.002831, 2.171461], [2.053759, 2.168829, 0.005463], [-0.013554, 0.002831, 4.137552], [-0.008571, 2.065161, 6.162663], [2.053759, 0.002831, 6.162663], [2.053759, 2.070144, 4.137552], [-0.013554, 0.002831, 8.187774], [-0.010064, 2.066654, 10.25604], [2.053759, 0.002831, 10.153866], [2.053759, 2.070144, 8.187774], [-0.013554, 4.13492, 0.005463], [-0.008571, 6.160031, 2.067793], [2.053759, 4.13492, 2.072776], [2.053759, 6.160031, 0.005463], [-0.002114, 4.111374, 4.114006], [-0.004137, 6.160031, 6.162663], [2.053759, 4.117365, 6.162663], [2.053759, 6.160031, 4.119997], [-0.002114, 4.111374, 8.21132], [-0.008571, 6.160031, 10.257533], [2.053759, 4.13492, 10.25255], [2.053759, 6.160031, 8.20533], [-0.013554, 8.185142, 0.005463], [-0.010064, 10.253408, 2.069286], [2.053759, 8.185142, 2.072776], [2.053759, 10.151233, 0.005463], [-0.002114, 8.208688, 4.114006], [-0.008571, 10.254901, 6.162663], [2.053759, 8.202697, 6.162663], [2.053759, 10.249918, 4.137552], [-0.002114, 8.208688, 8.21132], [-0.010064, 10.253408, 10.25604], [2.053759, 8.185142, 10.25255], [2.053759, 10.249918, 8.187774], [4.219756, 0.002831, 0.005463], [4.117582, 2.066654, 2.069286], [6.185848, 0.002831, 2.072776], [6.185848, 2.070144, 0.005463], [4.121072, 0.002831, 4.137552], [4.116089, 2.065161, 6.162663], [6.168292, 0.002831, 6.162663], [6.162302, 2.058703, 4.114006], [4.121072, 0.002831, 8.187774], [4.117582, 2.066654, 10.25604], [6.185848, 0.002831, 10.25255], [6.162302, 2.058703, 8.21132], [4.121072, 4.13492, 0.005463], [4.116089, 6.160031, 2.067793], [6.162302, 4.111374, 2.061336], [6.168292, 6.160031, 0.005463], [4.109631, 4.111374, 4.114006], [4.111655, 6.160031, 6.162663], [6.161797, 4.110869, 6.162663], [6.161797, 6.160031, 4.113501], [4.109631, 4.111374, 8.21132], [4.116089, 6.160031, 10.257533], [6.162302, 4.111374, 10.263991], [6.161797, 6.160031, 8.211825], [4.121072, 8.185142, 0.005463], [4.117582, 10.253408, 2.069286], [6.162302, 8.208688, 2.061336], [6.185848, 10.249918, 0.005463], [4.109631, 8.208688, 4.114006], [4.116089, 10.254901, 6.162663], [6.161797, 8.209193, 6.162663], [6.162302, 10.261359, 4.114006], [4.109631, 8.208688, 8.21132], [4.117582, 10.253408, 10.25604], [6.162302, 8.208688, 10.263991], [6.162302, 10.261359, 8.21132], [8.210959, 0.002831, 0.005463], [8.210959, 2.065161, 2.067793], [10.23607, 0.002831, 2.072776], [10.23607, 2.070144, 0.005463], [8.210959, 0.002831, 4.119997], [8.210959, 2.060727, 6.162663], [10.253625, 0.002831, 6.162663], [10.259616, 2.058703, 4.114006], [8.210959, 0.002831, 8.20533], [8.210959, 2.065161, 10.257533], [10.23607, 0.002831, 10.25255], [10.259616, 2.058703, 8.21132], [8.210959, 4.117365, 0.005463], [8.210959, 6.160031, 2.063359], [10.259616, 4.111374, 2.061336], [10.253625, 6.160031, 0.005463], [8.210959, 4.110869, 4.113501], [8.210959, 6.160031, 6.162663], [10.260121, 4.110869, 6.162663], [10.260121, 6.160031, 4.113501], [8.210959, 4.110869, 8.211825], [8.210959, 6.160031, 10.261967], [10.259616, 4.111374, 10.263991], [10.260121, 6.160031, 8.211825], [8.210959, 8.202697, 0.005463], [8.210959, 10.254901, 2.067793], [10.259616, 8.208688, 2.061336], [10.23607, 10.249918, 0.005463], [8.210959, 8.209193, 4.113501], [8.210959, 10.259335, 6.162663], [10.260121, 8.209193, 6.162663], [10.259616, 10.261359, 4.114006], [8.210959, 8.209193, 8.211825], [8.210959, 10.254901, 10.257533], [10.259616, 8.208688, 10.263991], [10.259616, 10.261359, 8.21132], [2.053759, 0.002831, 0.005463]]}, "relaxed_by_dft_angstrom": {"symbols": ["Ag", "Ag", "Ag", "Ag", "Ag", "Ag", "Ag", "Ag", "Ag", "Ag", "Ag", "Ag", "Ag", "Ag", "Ag", "Ag", "Ag", "Ag", "Ag", "Ag", "Ag", "Ag", "Ag", "Ag", "Ag", "Ag", "Ag", "Ag", "Ag", "Ag", "Ag", "Ag", "Ag", "Ag", "Ag", "Ag", "Ag", "Ag", "Ag", "Ag", "Ag", "Ag", "Ag", "Ag", "Ag", "Ag", "Ag", "Ag", "Ag", "Ag", "Ag", "Ag", "Ag", "Ag", "Ag", "Ag", "Ag", "Ag", "Ag", "Ag", "Ag", "Ag", "Ag", "Ag", "Ag", "Ag", "Ag", "Ag", "Ag", "Ag", "Ag", "Ag", "Ag", "Ag", "Ag", "Ag", "Ag", "Ag", "Ag", "Ag", "Ag", "Ag", "Ag", "Ag", "Ag", "Ag", "Ag", "Ag", "Ag", "Ag", "Ag", "Ag", "Ag", "Ag", "Ag", "Ag", "Ag", "Ag", "Ag", "Ag", "Ag", "Ag", "Ag", "Ag", "Ag", "Ag", "Ag", "Ag", "B"], "cell": [[12.3144, 0.0, 0.0], [0.0, 12.3144, 0.0], [0.0, 0.0, 12.3144]], "positions": [[-0.126879, 0.002831, 0.005463], [-0.010831, 2.067421, 2.070053], [2.053759, 0.002831, 2.186101], [2.053759, 2.183469, 0.005463], [-0.017208, 0.002831, 4.138163], [-0.010084, 2.066674, 6.162663], [2.053759, 0.002831, 6.162663], [2.053759, 2.073798, 4.138163], [-0.017208, 0.002831, 8.187163], [-0.010831, 2.067421, 10.255273], [2.053759, 0.002831, 10.139225], [2.053759, 2.073798, 8.187163], [-0.017208, 4.135531, 0.005463], [-0.010084, 6.160031, 2.069306], [2.053759, 4.135531, 2.07643], [2.053759, 6.160031, 0.005463], [-0.004049, 4.11241, 4.115042], [-0.004473, 6.160031, 6.162663], [2.053759, 4.118623, 6.162663], [2.053759, 6.160031, 4.121255], [-0.004049, 4.11241, 8.210284], [-0.010084, 6.160031, 10.25602], [2.053759, 4.135531, 10.248896], [2.053759, 6.160031, 8.204071], [-0.017208, 8.184531, 0.005463], [-0.010831, 10.252641, 2.070053], [2.053759, 8.184531, 2.07643], [2.053759, 10.136593, 0.005463], [-0.004049, 8.207652, 4.115042], [-0.010084, 10.253388, 6.162663], [2.053759, 8.201439, 6.162663], [2.053759, 10.246264, 4.138163], [-0.004049, 8.207652, 8.210284], [-0.010831, 10.252641, 10.255273], [2.053759, 8.184531, 10.248896], [2.053759, 10.246264, 8.187163], [4.234397, 0.002831, 0.005463], [4.118349, 2.067421, 2.070053], [6.186459, 0.002831, 2.07643], [6.186459, 2.073798, 0.005463], [4.124726, 0.002831, 4.138163], [4.117602, 2.066674, 6.162663], [6.169551, 0.002831, 6.162663], [6.163338, 2.060639, 4.115042], [4.124726, 0.002831, 8.187163], [4.118349, 2.067421, 10.255273], [6.186459, 0.002831, 10.248896], [6.163338, 2.060639, 8.210284], [4.124726, 4.135531, 0.005463], [4.117602, 6.160031, 2.069306], [6.163338, 4.11241, 2.063271], [6.169551, 6.160031, 0.005463], [4.111567, 4.11241, 4.115042], [4.11199, 6.160031, 6.162663], [6.163453, 4.112525, 6.162663], [6.163453, 6.160031, 4.115157], [4.111567, 4.11241, 8.210284], [4.117602, 6.160031, 10.25602], [6.163338, 4.11241, 10.262055], [6.163453, 6.160031, 8.210169], [4.124726, 8.184531, 0.005463], [4.118349, 10.252641, 2.070053], [6.163338, 8.207652, 2.063271], [6.186459, 10.246264, 0.005463], [4.111567, 8.207652, 4.115042], [4.117602, 10.253388, 6.162663], [6.163453, 8.207537, 6.162663], [6.163338, 10.259423, 4.115042], [4.111567, 8.207652, 8.210284], [4.118349, 10.252641, 10.255273], [6.163338, 8.207652, 10.262055], [6.163338, 10.259423, 8.210284], [8.210959, 0.002831, 0.005463], [8.210959, 2.066674, 2.069306], [10.235459, 0.002831, 2.07643], [10.235459, 2.073798, 0.005463], [8.210959, 0.002831, 4.121255], [8.210959, 2.061063, 6.162663], [10.252367, 0.002831, 6.162663], [10.25858, 2.060639, 4.115042], [8.210959, 0.002831, 8.204071], [8.210959, 2.066674, 10.25602], [10.235459, 0.002831, 10.248896], [10.25858, 2.060639, 8.210284], [8.210959, 4.118623, 0.005463], [8.210959, 6.160031, 2.063695], [10.25858, 4.11241, 2.063271], [10.252367, 6.160031, 0.005463], [8.210959, 4.112525, 4.115157], [8.210959, 6.160031, 6.162663], [10.258465, 4.112525, 6.162663], [10.258465, 6.160031, 4.115157], [8.210959, 4.112525, 8.210169], [8.210959, 6.160031, 10.261632], [10.25858, 4.11241, 10.262055], [10.258465, 6.160031, 8.210169], [8.210959, 8.201439, 0.005463], [8.210959, 10.253388, 2.069306], [10.25858, 8.207652, 2.063271], [10.235459, 10.246264, 0.005463], [8.210959, 8.207537, 4.115157], [8.210959, 10.258999, 6.162663], [10.258465, 8.207537, 6.162663], [10.25858, 10.259423, 4.115042], [8.210959, 8.207537, 8.210169], [8.210959, 10.253388, 10.25602], [10.25858, 8.207652, 10.262055], [10.25858, 10.259423, 8.210284], [2.053759, 0.002831, 0.005463]]}}, {"cell": "clean Σ5(210) tilt boundary", "dft_version": "0.2.0", "k_mesh": [4, 4, 2], "energy_eV": -669141.2362920506, "stress_GPa": [[1.3057, 0.0132, -0.051], [0.0132, 1.2014, -0.0034], [-0.051, -0.0034, -0.1308]], "total_site_moment_bohr_magnetons": 0.0, "start_made_by": "relaxation in the learned potential PET-OMat", "start_angstrom": {"symbols": ["Ag", "Ag", "Ag", "Ag", "Ag", "Ag", "Ag", "Ag", "Ag", "Ag", "Ag", "Ag", "Ag", "Ag", "Ag", "Ag", "Ag", "Ag", "Ag", "Ag", "Ag", "Ag", "Ag", "Ag", "Ag", "Ag", "Ag", "Ag", "Ag", "Ag", "Ag", "Ag", "Ag", "Ag", "Ag", "Ag", "Ag", "Ag", "Ag", "Ag", "Ag", "Ag", "Ag", "Ag", "Ag", "Ag", "Ag", "Ag", "Ag", "Ag", "Ag", "Ag", "Ag", "Ag", "Ag", "Ag", "Ag", "Ag", "Ag", "Ag", "Ag", "Ag", "Ag", "Ag", "Ag", "Ag", "Ag", "Ag", "Ag", "Ag", "Ag", "Ag", "Ag", "Ag", "Ag", "Ag", "Ag", "Ag", "Ag", "Ag", "Ag", "Ag", "Ag", "Ag", "Ag", "Ag", "Ag", "Ag"], "cell": [[8.2096, 0.0, 0.0], [0.0, 9.178612, 0.0], [-2.086607, -0.99435, 21.018016]], "positions": [[4.089024, 8.256293, 16.627989], [6.142003, 0.903099, 17.234686], [4.088238, 2.681106, 18.264628], [4.086568, -0.025591, 19.234458], [6.138613, 1.785437, 20.091038], [6.138216, -0.969937, 21.029287], [2.067226, 1.858345, 0.949521], [4.119271, 3.669373, 1.806101], [4.117601, 0.962676, 2.775931], [2.063837, 2.740683, 3.805873], [2.064415, -0.023205, 4.41257], [4.09485, 1.889257, 15.314004], [6.152598, 3.696164, 14.006377], [2.047159, 0.931087, 13.394127], [4.10083, 2.707846, 12.372194], [4.102263, 0.012988, 11.399989], [2.05052, 1.821891, 10.520279], [4.103576, 3.630794, 9.64057], [4.10501, 0.935936, 8.668365], [6.158681, 2.712695, 7.646432], [2.053241, -0.052382, 7.034182], [4.11099, 1.754525, 5.726555], [6.141424, 3.666987, 16.627989], [-0.015197, 5.492405, 17.234686], [6.140638, 7.270412, 18.264628], [6.138968, 4.563715, 19.234458], [-0.018587, 6.374743, 20.091038], [-0.018984, 3.619369, 21.029287], [4.119626, 6.447651, 0.949521], [6.171671, 8.258678, 1.806101], [6.170001, 5.551982, 2.775931], [4.116237, 7.329989, 3.805873], [4.116815, 4.566101, 4.41257], [6.14725, 6.478562, 15.314004], [-0.004602, 8.28547, 14.006377], [4.099559, 5.520393, 13.394127], [6.15323, 7.297152, 12.372194], [6.154663, 4.602294, 11.399989], [4.10292, 6.411197, 10.520279], [6.155976, 8.2201, 9.64057], [6.15741, 5.525242, 8.668365], [0.001481, 7.302001, 7.646432], [4.105641, 4.536924, 7.034182], [6.16339, 6.343831, 5.726555], [-0.015776, 8.256293, 16.627989], [2.037203, 0.903099, 17.234686], [-0.016562, 2.681106, 18.264628], [-0.018232, -0.025591, 19.234458], [2.033813, 1.785437, 20.091038], [2.033416, -0.969937, 21.029287], [6.172026, 1.858345, 0.949521], [0.014471, 3.669373, 1.806101], [0.012801, 0.962676, 2.775931], [6.168637, 2.740683, 3.805873], [6.169215, -0.023205, 4.41257], [-0.00995, 1.889257, 15.314004], [2.047798, 3.696164, 14.006377], [6.151959, 0.931087, 13.394127], [-0.00397, 2.707846, 12.372194], [-0.002537, 0.012988, 11.399989], [6.15532, 1.821891, 10.520279], [-0.001224, 3.630794, 9.64057], [0.00021, 0.935936, 8.668365], [2.053881, 2.712695, 7.646432], [6.158041, -0.052382, 7.034182], [0.00619, 1.754525, 5.726555], [2.036624, 3.666987, 16.627989], [4.089603, 5.492405, 17.234686], [2.035838, 7.270412, 18.264628], [2.034168, 4.563715, 19.234458], [4.086213, 6.374743, 20.091038], [4.085816, 3.619369, 21.029287], [0.014826, 6.447651, 0.949521], [2.066871, 8.258678, 1.806101], [2.065201, 5.551982, 2.775931], [0.011437, 7.329989, 3.805873], [0.012015, 4.566101, 4.41257], [2.04245, 6.478562, 15.314004], [4.100198, 8.28547, 14.006377], [-0.005241, 5.520393, 13.394127], [2.04843, 7.297152, 12.372194], [2.049863, 4.602294, 11.399989], [-0.00188, 6.411197, 10.520279], [2.051176, 8.2201, 9.64057], [2.05261, 5.525242, 8.668365], [4.106281, 7.302001, 7.646432], [0.000841, 4.536924, 7.034182], [2.05859, 6.343831, 5.726555]]}, "relaxed_by_dft_angstrom": {"symbols": ["Ag", "Ag", "Ag", "Ag", "Ag", "Ag", "Ag", "Ag", "Ag", "Ag", "Ag", "Ag", "Ag", "Ag", "Ag", "Ag", "Ag", "Ag", "Ag", "Ag", "Ag", "Ag", "Ag", "Ag", "Ag", "Ag", "Ag", "Ag", "Ag", "Ag", "Ag", "Ag", "Ag", "Ag", "Ag", "Ag", "Ag", "Ag", "Ag", "Ag", "Ag", "Ag", "Ag", "Ag", "Ag", "Ag", "Ag", "Ag", "Ag", "Ag", "Ag", "Ag", "Ag", "Ag", "Ag", "Ag", "Ag", "Ag", "Ag", "Ag", "Ag", "Ag", "Ag", "Ag", "Ag", "Ag", "Ag", "Ag", "Ag", "Ag", "Ag", "Ag", "Ag", "Ag", "Ag", "Ag", "Ag", "Ag", "Ag", "Ag", "Ag", "Ag", "Ag", "Ag", "Ag", "Ag", "Ag", "Ag"], "cell": [[8.2096, 0.0, 0.0], [0.0, 9.178612, 0.0], [-2.086607, -0.99435, 21.018016]], "positions": [[4.089024, 8.256293, 16.627989], [6.142003, 0.903099, 17.234686], [4.088238, 2.681106, 18.264628], [4.086568, -0.025591, 19.234458], [6.138613, 1.785437, 20.091038], [6.138216, -0.969937, 21.029287], [2.067226, 1.858345, 0.949521], [4.119271, 3.669373, 1.806101], [4.117601, 0.962676, 2.775931], [2.063837, 2.740683, 3.805873], [2.064415, -0.023205, 4.41257], [4.09485, 1.889257, 15.314004], [6.152598, 3.696164, 14.006377], [2.047159, 0.931087, 13.394127], [4.10083, 2.707846, 12.372194], [4.102263, 0.012988, 11.399989], [2.05052, 1.821891, 10.520279], [4.103576, 3.630794, 9.64057], [4.10501, 0.935936, 8.668365], [6.158681, 2.712695, 7.646432], [2.053241, -0.052382, 7.034182], [4.11099, 1.754525, 5.726555], [6.141424, 3.666987, 16.627989], [-0.015197, 5.492405, 17.234686], [6.140638, 7.270412, 18.264628], [6.138968, 4.563715, 19.234458], [-0.018587, 6.374743, 20.091038], [-0.018984, 3.619369, 21.029287], [4.119626, 6.447651, 0.949521], [6.171671, 8.258679, 1.806101], [6.170001, 5.551982, 2.775931], [4.116237, 7.329989, 3.805873], [4.116815, 4.566101, 4.41257], [6.14725, 6.478563, 15.314004], [-0.004602, 8.28547, 14.006377], [4.099559, 5.520393, 13.394127], [6.15323, 7.297152, 12.372194], [6.154663, 4.602294, 11.399989], [4.10292, 6.411197, 10.520279], [6.155976, 8.2201, 9.64057], [6.15741, 5.525242, 8.668365], [0.001481, 7.302001, 7.646432], [4.105641, 4.536924, 7.034182], [6.16339, 6.343831, 5.726555], [-0.015776, 8.256293, 16.627989], [2.037203, 0.903099, 17.234686], [-0.016562, 2.681106, 18.264628], [-0.018232, -0.025591, 19.234458], [2.033813, 1.785437, 20.091038], [2.033416, -0.969937, 21.029287], [6.172026, 1.858345, 0.949521], [0.014471, 3.669373, 1.806101], [0.012801, 0.962676, 2.775931], [6.168637, 2.740683, 3.805873], [6.169215, -0.023205, 4.41257], [-0.00995, 1.889257, 15.314004], [2.047798, 3.696164, 14.006377], [6.151959, 0.931087, 13.394127], [-0.00397, 2.707846, 12.372194], [-0.002537, 0.012988, 11.399989], [6.15532, 1.821891, 10.520279], [-0.001224, 3.630794, 9.64057], [0.00021, 0.935936, 8.668365], [2.053881, 2.712695, 7.646432], [6.158041, -0.052382, 7.034182], [0.00619, 1.754525, 5.726555], [2.036624, 3.666987, 16.627989], [4.089603, 5.492405, 17.234686], [2.035838, 7.270412, 18.264628], [2.034168, 4.563715, 19.234458], [4.086213, 6.374743, 20.091038], [4.085816, 3.619369, 21.029287], [0.014826, 6.447651, 0.949521], [2.066871, 8.258679, 1.806101], [2.065201, 5.551982, 2.775931], [0.011437, 7.329989, 3.805873], [0.012015, 4.566101, 4.41257], [2.04245, 6.478563, 15.314004], [4.100198, 8.28547, 14.006377], [-0.005241, 5.520393, 13.394127], [2.04843, 7.297152, 12.372194], [2.049863, 4.602294, 11.399989], [-0.00188, 6.411197, 10.520279], [2.051176, 8.2201, 9.64057], [2.05261, 5.525242, 8.668365], [4.106281, 7.302001, 7.646432], [0.000841, 4.536924, 7.034182], [2.05859, 6.343831, 5.726555]]}}, {"cell": "Σ5(210) tilt boundary with one B", "site": "interstitial, 7 neighbours at 2.34–2.46 Å and the next at 3.15", "energy_from_the_grain_eV": -0.615, "k_mesh": [4, 4, 2], "energy_eV": -669296.0111052815, "stress_GPa": [[1.2379, 0.0108, -0.0395], [0.0108, 0.9875, -0.0158], [-0.0395, -0.0158, -0.1888]], "total_site_moment_bohr_magnetons": 0.0, "start_made_by": "relaxation in the learned potential PET-OMat", "start_angstrom": {"symbols": ["Ag", "Ag", "Ag", "Ag", "Ag", "Ag", "Ag", "Ag", "Ag", "Ag", "Ag", "Ag", "Ag", "Ag", "Ag", "Ag", "Ag", "Ag", "Ag", "Ag", "Ag", "Ag", "Ag", "Ag", "Ag", "Ag", "Ag", "Ag", "Ag", "Ag", "Ag", "Ag", "Ag", "Ag", "Ag", "Ag", "Ag", "Ag", "Ag", "Ag", "Ag", "Ag", "Ag", "Ag", "Ag", "Ag", "Ag", "Ag", "Ag", "Ag", "Ag", "Ag", "Ag", "Ag", "Ag", "Ag", "Ag", "Ag", "Ag", "Ag", "Ag", "Ag", "Ag", "Ag", "Ag", "Ag", "Ag", "Ag", "Ag", "Ag", "Ag", "Ag", "Ag", "Ag", "Ag", "Ag", "Ag", "Ag", "Ag", "Ag", "Ag", "Ag", "Ag", "Ag", "Ag", "Ag", "Ag", "Ag", "B"], "cell": [[8.2096, 0.0, 0.0], [0.0, 9.178612, 0.0], [-2.086607, -0.99435, 21.018016]], "positions": [[4.079826, 8.248171, 16.63789], [6.133047, 0.893177, 17.240096], [4.07844, 2.669804, 18.268173], [4.078534, -0.030804, 19.246436], [6.130716, 1.777991, 20.095758], [6.132053, -0.973029, 21.03266], [2.057928, 1.849761, 0.956177], [4.105165, 3.66575, 1.805584], [4.117117, 0.960874, 2.77892], [2.055454, 2.767335, 3.808083], [2.054575, -0.001993, 4.41461], [4.08775, 1.879271, 15.319219], [6.146944, 3.688487, 14.017683], [2.041056, 0.92886, 13.400316], [4.096448, 2.705859, 12.377873], [4.092963, 0.014424, 11.41088], [2.044097, 1.818743, 10.526789], [4.093315, 3.631391, 9.65184], [4.103924, 0.938688, 8.677882], [6.150778, 2.67708, 7.559265], [2.045141, -0.029061, 7.04152], [4.059067, 1.692313, 5.7323], [6.130244, 3.656761, 16.635695], [-0.024195, 5.482481, 17.236558], [6.132307, 7.263073, 18.271987], [6.131699, 4.557423, 19.235823], [-0.027048, 6.367464, 20.095352], [-0.027466, 3.613334, 21.027171], [4.098539, 6.441828, 0.947096], [6.162194, 8.267086, 1.794529], [6.161198, 5.575571, 2.713602], [4.077872, 7.335624, 3.783199], [4.169372, 4.575379, 4.414071], [6.138483, 6.47293, 15.322804], [-0.010478, 8.283263, 14.01331], [4.094268, 5.516893, 13.408586], [6.147009, 7.293809, 12.381462], [6.148159, 4.597216, 11.420538], [4.085659, 6.408989, 10.533368], [6.149216, 8.232336, 9.663859], [6.150284, 5.553069, 8.738326], [0.022655, 7.311605, 7.680008], [4.155993, 4.549965, 7.042455], [6.155866, 6.404605, 5.733022], [-0.025891, 8.246298, 16.634266], [2.027566, 0.892897, 17.240375], [-0.024626, 2.671971, 18.266218], [-0.026744, -0.031026, 19.238367], [2.024832, 1.777693, 20.096622], [2.021837, -0.973094, 21.032423], [6.162355, 1.861724, 0.974111], [0.00931, 3.666315, 1.805081], [-0.004342, 0.962248, 2.778616], [6.159165, 2.695405, 3.902894], [6.161328, -0.082182, 4.4183], [-0.01894, 1.87977, 15.31853], [2.04154, 3.691053, 14.012097], [6.145618, 0.928005, 13.392604], [-0.01151, 2.70556, 12.377335], [-0.005917, 0.014552, 11.409737], [6.148746, 1.82812, 10.505241], [-0.004235, 3.631322, 9.652053], [-0.013219, 0.939046, 8.677389], [2.047195, 2.742784, 7.653099], [6.150257, -0.100133, 7.04306], [0.042322, 1.695083, 5.732172], [2.028754, 3.656425, 16.631221], [4.080255, 5.483635, 17.241817], [2.025795, 7.263598, 18.272219], [2.024902, 4.557076, 19.233567], [4.077618, 6.368092, 20.093595], [4.076519, 3.60891, 21.019594], [0.0171, 6.441738, 0.947691], [2.057667, 8.252385, 1.810792], [2.056669, 5.52096, 2.808687], [0.032891, 7.334823, 3.780858], [-0.058196, 4.574957, 4.414331], [2.035627, 6.474122, 15.323663], [4.094362, 8.283124, 14.015505], [-0.012606, 5.517122, 13.408601], [2.043107, 7.29277, 12.382524], [2.043461, 4.601976, 11.411847], [0.002833, 6.408909, 10.533905], [2.044656, 8.216901, 9.648876], [2.045891, 5.498263, 8.649147], [4.069372, 7.312148, 7.678468], [-0.062668, 4.54913, 7.043194], [2.049274, 6.319433, 5.732267], [6.158345, 4.109765, 5.735156]]}, "relaxed_by_dft_angstrom": {"symbols": ["Ag", "Ag", "Ag", "Ag", "Ag", "Ag", "Ag", "Ag", "Ag", "Ag", "Ag", "Ag", "Ag", "Ag", "Ag", "Ag", "Ag", "Ag", "Ag", "Ag", "Ag", "Ag", "Ag", "Ag", "Ag", "Ag", "Ag", "Ag", "Ag", "Ag", "Ag", "Ag", "Ag", "Ag", "Ag", "Ag", "Ag", "Ag", "Ag", "Ag", "Ag", "Ag", "Ag", "Ag", "Ag", "Ag", "Ag", "Ag", "Ag", "Ag", "Ag", "Ag", "Ag", "Ag", "Ag", "Ag", "Ag", "Ag", "Ag", "Ag", "Ag", "Ag", "Ag", "Ag", "Ag", "Ag", "Ag", "Ag", "Ag", "Ag", "Ag", "Ag", "Ag", "Ag", "Ag", "Ag", "Ag", "Ag", "Ag", "Ag", "Ag", "Ag", "Ag", "Ag", "Ag", "Ag", "Ag", "Ag", "B"], "cell": [[8.2096, 0.0, 0.0], [0.0, 9.178612, 0.0], [-2.086607, -0.99435, 21.018016]], "positions": [[4.080218, 8.24034, 16.634843], [6.132849, 0.885409, 17.22232], [4.079519, 2.663865, 18.261434], [4.078769, -0.033535, 19.243426], [6.13056, 1.77617, 20.087381], [6.130325, -0.974928, 21.02687], [2.057201, 1.851793, 0.953256], [4.106372, 3.67122, 1.802704], [4.113718, 0.963128, 2.775719], [2.054861, 2.771521, 3.814893], [2.055359, 0.002808, 4.418514], [4.088097, 1.872756, 15.319766], [6.144035, 3.685415, 14.020009], [2.041749, 0.922535, 13.417786], [4.094801, 2.704737, 12.381708], [4.094022, 0.013543, 11.412914], [2.043886, 1.819312, 10.534473], [4.093528, 3.634437, 9.656022], [4.099797, 0.937062, 8.684648], [6.152734, 2.679973, 7.622522], [2.047531, -0.026207, 7.03782], [4.074435, 1.71619, 5.73477], [6.132772, 3.653907, 16.633808], [-0.024296, 5.471973, 17.230768], [6.131193, 7.255556, 18.264976], [6.130763, 4.553913, 19.238607], [-0.027527, 6.367976, 20.088608], [-0.02762, 3.614286, 21.027595], [4.09693, 6.445242, 0.950868], [6.162665, 8.267375, 1.797679], [6.161244, 5.582348, 2.717344], [4.084231, 7.342857, 3.794008], [4.163424, 4.579535, 4.412676], [6.136969, 6.456365, 15.320565], [-0.012519, 8.276433, 14.017456], [4.095379, 5.510445, 13.412012], [6.146741, 7.29171, 12.382844], [6.147152, 4.597772, 11.416872], [4.089716, 6.412577, 10.529357], [6.149513, 8.231414, 9.661874], [6.149913, 5.555146, 8.730186], [0.017888, 7.317505, 7.667675], [4.146263, 4.546997, 7.041672], [6.154733, 6.433992, 5.732352], [-0.025191, 8.236951, 16.632242], [2.028286, 0.884445, 17.224419], [-0.026297, 2.666993, 18.261295], [-0.027118, -0.031995, 19.23437], [2.025162, 1.776564, 20.088315], [2.023774, -0.97294, 21.027715], [6.16335, 1.862312, 0.966433], [0.008767, 3.670961, 1.801506], [-0.000993, 0.963077, 2.776502], [6.159776, 2.703598, 3.84803], [6.160721, -0.065758, 4.422015], [-0.019063, 1.874706, 15.320203], [2.045027, 3.688011, 14.015692], [6.145653, 0.92236, 13.403447], [-0.010086, 2.70495, 12.384333], [-0.00789, 0.014786, 11.413384], [6.148617, 1.828124, 10.516284], [-0.005042, 3.63351, 9.656472], [-0.008442, 0.935192, 8.684255], [2.045791, 2.741011, 7.654615], [6.148944, -0.086529, 7.040154], [0.027889, 1.713109, 5.73468], [2.027044, 3.649367, 16.629931], [4.080487, 5.473169, 17.232515], [2.026464, 7.258128, 18.267058], [2.025237, 4.554425, 19.235275], [4.077928, 6.365462, 20.092906], [4.07679, 3.606924, 21.019751], [0.018015, 6.444364, 0.952574], [2.057436, 8.255628, 1.810141], [2.056005, 5.529787, 2.815087], [0.026629, 7.341698, 3.797628], [-0.053274, 4.57717, 4.413413], [2.037016, 6.459911, 15.322337], [4.097153, 8.277657, 14.019304], [-0.012492, 5.508551, 13.41512], [2.043564, 7.2932, 12.387442], [2.043691, 4.605337, 11.408046], [-0.001387, 6.412566, 10.532244], [2.043873, 8.214781, 9.650004], [2.046538, 5.504523, 8.645858], [4.074287, 7.315836, 7.666713], [-0.053478, 4.549277, 7.041973], [2.051882, 6.340399, 5.73266], [6.153505, 4.078999, 5.742948]]}}, {"cell": "Σ5(210) tilt boundary with one B", "site": "interstitial, 6 neighbours at 2.23–2.25 Å and the next at 3.71", "energy_from_the_grain_eV": -0.541, "k_mesh": [4, 4, 2], "energy_eV": -669295.9281241458, "stress_GPa": [[0.8953, 0.0169, -0.0332], [0.0169, 0.711, -0.0009], [-0.0332, -0.0009, -0.5682]], "total_site_moment_bohr_magnetons": 0.0, "start_made_by": "relaxation in the learned potential PET-OMat", "start_angstrom": {"symbols": ["Ag", "Ag", "Ag", "Ag", "Ag", "Ag", "Ag", "Ag", "Ag", "Ag", "Ag", "Ag", "Ag", "Ag", "Ag", "Ag", "Ag", "Ag", "Ag", "Ag", "Ag", "Ag", "Ag", "Ag", "Ag", "Ag", "Ag", "Ag", "Ag", "Ag", "Ag", "Ag", "Ag", "Ag", "Ag", "Ag", "Ag", "Ag", "Ag", "Ag", "Ag", "Ag", "Ag", "Ag", "Ag", "Ag", "Ag", "Ag", "Ag", "Ag", "Ag", "Ag", "Ag", "Ag", "Ag", "Ag", "Ag", "Ag", "Ag", "Ag", "Ag", "Ag", "Ag", "Ag", "Ag", "Ag", "Ag", "Ag", "Ag", "Ag", "Ag", "Ag", "Ag", "Ag", "Ag", "Ag", "Ag", "Ag", "Ag", "Ag", "Ag", "Ag", "Ag", "Ag", "Ag", "Ag", "Ag", "Ag", "B"], "cell": [[8.2096, 0.0, 0.0], [0.0, 9.178612, 0.0], [-2.086607, -0.99435, 21.018016]], "positions": [[4.087248, 8.24686, 16.63338], [6.140483, 0.89255, 17.234751], [4.087762, 2.673724, 18.259292], [4.086679, -0.027869, 19.232056], [6.138376, 1.785394, 20.08422], [6.137543, -0.968654, 21.022752], [2.064094, 1.865827, 0.936306], [4.11867, 3.664998, 1.779198], [4.117459, 0.981391, 2.776448], [2.043865, 2.737656, 3.785708], [2.049434, 0.001966, 4.414771], [4.096617, 1.885813, 15.322808], [6.155756, 3.697497, 14.017422], [2.047335, 0.932988, 13.411453], [4.102357, 2.708442, 12.395799], [4.103151, 0.025421, 11.412795], [2.048028, 1.835159, 10.547384], [4.104256, 3.633829, 9.674509], [4.104844, 0.96249, 8.683147], [6.17472, 2.718444, 7.678177], [2.037633, -0.018622, 7.047324], [4.110947, 1.774117, 5.73241], [6.139531, 3.657544, 16.631367], [-0.016017, 5.483574, 17.231687], [6.138982, 7.265172, 18.267144], [6.138779, 4.562853, 19.226853], [-0.017801, 6.375552, 20.082621], [-0.020113, 3.620376, 21.010569], [4.11872, 6.455003, 0.932089], [6.157572, 8.272731, 1.79484], [6.170552, 5.543534, 2.735255], [4.117284, 7.358664, 3.79509], [4.118811, 4.511382, 4.388235], [6.146315, 6.477995, 15.326026], [-0.00343, 8.287689, 14.019224], [4.101409, 5.522304, 13.418063], [6.154255, 7.301879, 12.393244], [6.155209, 4.610781, 11.426146], [4.103766, 6.423208, 10.551013], [6.147378, 8.240945, 9.667703], [6.157495, 5.525757, 8.716401], [0.000942, 7.328464, 7.739844], [4.104191, 4.496611, 7.06546], [6.30898, 6.417723, 5.731587], [-0.017813, 8.246244, 16.635682], [2.035506, 0.892454, 17.22737], [-0.018661, 2.673565, 18.259433], [-0.018686, -0.027863, 19.232904], [2.033649, 1.782918, 20.075081], [2.033182, -0.960845, 21.025077], [6.174252, 1.865205, 0.936246], [0.013969, 3.67704, 1.798167], [0.01334, 0.966221, 2.754539], [6.189014, 2.736648, 3.784859], [6.185491, 0.001634, 4.415053], [-0.012006, 1.884066, 15.320393], [2.048323, 3.698731, 14.01868], [6.154232, 0.932426, 13.40812], [-0.001929, 2.714395, 12.388831], [-0.001347, 0.021828, 11.42226], [6.15999, 1.835245, 10.546513], [-0.000305, 3.645577, 9.659604], [0.000162, 0.948313, 8.702466], [2.036297, 2.717856, 7.67869], [6.172049, -0.018772, 7.047794], [0.006317, 1.770301, 5.733867], [2.034512, 3.657092, 16.632614], [4.087094, 5.483754, 17.231075], [2.035565, 7.266649, 18.268182], [2.033602, 4.561601, 19.227457], [4.084809, 6.374942, 20.083013], [4.085905, 3.619773, 21.010219], [0.014435, 6.456422, 0.926064], [2.079509, 8.272644, 1.794585], [2.065065, 5.543652, 2.737045], [0.011782, 7.350262, 3.722165], [0.011301, 4.586164, 4.410937], [2.042829, 6.477973, 15.32571], [4.102394, 8.29175, 14.015803], [-0.004093, 5.523663, 13.41567], [2.050873, 7.301778, 12.393615], [2.05175, 4.611011, 11.426158], [-0.00092, 6.424776, 10.556673], [2.061389, 8.241448, 9.667738], [2.052399, 5.526355, 8.717279], [4.104986, 7.343163, 7.680903], [0.000414, 4.561721, 7.04654], [1.912865, 6.417166, 5.733767], [4.111035, 6.28333, 5.73446]]}, "relaxed_by_dft_angstrom": {"symbols": ["Ag", "Ag", "Ag", "Ag", "Ag", "Ag", "Ag", "Ag", "Ag", "Ag", "Ag", "Ag", "Ag", "Ag", "Ag", "Ag", "Ag", "Ag", "Ag", "Ag", "Ag", "Ag", "Ag", "Ag", "Ag", "Ag", "Ag", "Ag", "Ag", "Ag", "Ag", "Ag", "Ag", "Ag", "Ag", "Ag", "Ag", "Ag", "Ag", "Ag", "Ag", "Ag", "Ag", "Ag", "Ag", "Ag", "Ag", "Ag", "Ag", "Ag", "Ag", "Ag", "Ag", "Ag", "Ag", "Ag", "Ag", "Ag", "Ag", "Ag", "Ag", "Ag", "Ag", "Ag", "Ag", "Ag", "Ag", "Ag", "Ag", "Ag", "Ag", "Ag", "Ag", "Ag", "Ag", "Ag", "Ag", "Ag", "Ag", "Ag", "Ag", "Ag", "Ag", "Ag", "Ag", "Ag", "Ag", "Ag", "B"], "cell": [[8.2096, 0.0, 0.0], [0.0, 9.178612, 0.0], [-2.086607, -0.99435, 21.018016]], "positions": [[4.089407, 8.237834, 16.633668], [6.140729, 0.881987, 17.225598], [4.08795, 2.668794, 18.253851], [4.086439, -0.030378, 19.232146], [6.138107, 1.785367, 20.078261], [6.137085, -0.964024, 21.024285], [2.064523, 1.869852, 0.93518], [4.11901, 3.674111, 1.774464], [4.117022, 0.988515, 2.771995], [2.047966, 2.743056, 3.787396], [2.060279, 0.004071, 4.417031], [4.095768, 1.872704, 15.324687], [6.154994, 3.69714, 14.021209], [2.049224, 0.929006, 13.420851], [4.102329, 2.710187, 12.398042], [4.103492, 0.026837, 11.420061], [2.050067, 1.837046, 10.552431], [4.103355, 3.639605, 9.679277], [4.104395, 0.96655, 8.690286], [6.171946, 2.722592, 7.677223], [2.047761, -0.016763, 7.046173], [4.112175, 1.795224, 5.732379], [6.141618, 3.647715, 16.628061], [-0.016517, 5.47244, 17.218679], [6.139018, 7.259196, 18.263976], [6.1379, 4.559397, 19.222345], [-0.01845, 6.375009, 20.072425], [-0.01949, 3.62025, 21.003015], [4.119186, 6.456518, 0.923702], [6.158317, 8.271916, 1.790187], [6.173922, 5.543669, 2.732208], [4.116174, 7.36567, 3.755694], [4.11906, 4.516156, 4.386977], [6.144819, 6.461412, 15.327411], [0.000163, 8.286434, 14.022316], [4.100001, 5.517449, 13.425583], [6.154728, 7.301926, 12.403912], [6.156499, 4.611716, 11.426739], [4.103126, 6.421882, 10.562975], [6.144409, 8.237765, 9.67229], [6.159868, 5.521127, 8.719004], [-3.4e-05, 7.340375, 7.750418], [4.103359, 4.501497, 7.065009], [6.336382, 6.445323, 5.729612], [-0.017812, 8.23839, 16.632692], [2.036538, 0.882658, 17.216311], [-0.017847, 2.667076, 18.252839], [-0.019075, -0.03141, 19.232977], [2.033992, 1.782307, 20.07137], [2.033069, -0.959746, 21.023169], [6.17318, 1.868516, 0.935711], [0.013936, 3.676533, 1.796316], [0.013405, 0.966613, 2.761889], [6.185545, 2.741863, 3.78686], [6.172534, 0.003801, 4.415647], [-0.012914, 1.872974, 15.321697], [2.049593, 3.695497, 14.023803], [6.153873, 0.927369, 13.42287], [-0.002387, 2.714482, 12.392721], [-0.00196, 0.02475, 11.418041], [6.156575, 1.836638, 10.552632], [-0.00115, 3.642143, 9.660093], [-0.000609, 0.947542, 8.697457], [2.038678, 2.722095, 7.678323], [6.162117, -0.017167, 7.045649], [0.006355, 1.766941, 5.733952], [2.035231, 3.649404, 16.629672], [4.088763, 5.47111, 17.219025], [2.035619, 7.258978, 18.262813], [2.034637, 4.5583, 19.224586], [4.085583, 6.37405, 20.072699], [4.085878, 3.620404, 21.006138], [0.014264, 6.458315, 0.922325], [2.079317, 8.273405, 1.790438], [2.062636, 5.54246, 2.732626], [0.01259, 7.361797, 3.71912], [0.011304, 4.585719, 4.409415], [2.04428, 6.460524, 15.32802], [4.100169, 8.284332, 14.023941], [-0.002132, 5.518683, 13.430364], [2.050097, 7.301915, 12.400962], [2.048973, 4.610661, 11.429112], [-0.001522, 6.424175, 10.564709], [2.063019, 8.238135, 9.672099], [2.047889, 5.521025, 8.722317], [4.104872, 7.347026, 7.715441], [0.000848, 4.563269, 7.044822], [1.886527, 6.445061, 5.737684], [4.112037, 6.316671, 5.731489]]}}, {"cell": "Σ5(210) tilt boundary with one B", "site": "in place of one Ag, 2.2 Å from site 1, with like sites only 2.62 Å apart, 6 neighbours at 2.28–2.34 Å and the next at 2.96", "energy_from_the_grain_eV": -0.397, "k_mesh": [4, 4, 2], "energy_eV": -661691.7985941397, "stress_GPa": [[1.7946, 0.0321, 0.0229], [0.0321, 1.7413, 0.0543], [0.0229, 0.0543, 0.9545]], "total_site_moment_bohr_magnetons": 0.0, "start_made_by": "relaxation in the learned potential PET-OMat", "start_angstrom": {"symbols": ["Ag", "Ag", "Ag", "Ag", "Ag", "Ag", "Ag", "Ag", "Ag", "Ag", "Ag", "Ag", "Ag", "Ag", "Ag", "Ag", "Ag", "Ag", "Ag", "Ag", "Ag", "Ag", "Ag", "Ag", "Ag", "Ag", "Ag", "Ag", "Ag", "Ag", "Ag", "Ag", "Ag", "Ag", "Ag", "Ag", "Ag", "Ag", "Ag", "Ag", "Ag", "Ag", "Ag", "Ag", "Ag", "Ag", "Ag", "Ag", "Ag", "Ag", "Ag", "Ag", "Ag", "Ag", "Ag", "B", "Ag", "Ag", "Ag", "Ag", "Ag", "Ag", "Ag", "Ag", "Ag", "Ag", "Ag", "Ag", "Ag", "Ag", "Ag", "Ag", "Ag", "Ag", "Ag", "Ag", "Ag", "Ag", "Ag", "Ag", "Ag", "Ag", "Ag", "Ag", "Ag", "Ag", "Ag", "Ag"], "cell": [[8.2096, 0.0, 0.0], [0.0, 9.178612, 0.0], [-2.086607, -0.99435, 21.018016]], "positions": [[2.286873, 9.924922, 16.990496], [5.910782, 0.74192, 16.93702], [4.14131, 2.656633, 18.245944], [4.124208, -0.091786, 19.09789], [6.171145, 1.712551, 20.011934], [6.166613, -1.014502, 20.99741], [2.117661, 1.809059, 0.920009], [4.169562, 3.614945, 1.78244], [4.176299, 0.909042, 2.774732], [2.119703, 2.682278, 3.781885], [2.117685, -0.067268, 4.442725], [4.12648, 2.219216, 15.270993], [6.300351, 3.769187, 14.01674], [2.237002, 0.95591, 13.503625], [4.191911, 2.832777, 12.394744], [4.192568, 0.068095, 11.574474], [2.15392, 1.877112, 10.584623], [4.190732, 3.692925, 9.656851], [4.190469, 0.966467, 8.741527], [6.239158, 2.747097, 7.698958], [2.135389, -0.016895, 7.082711], [4.182568, 1.751333, 5.7528], [6.23787, 3.632679, 16.650971], [0.05193, 5.451222, 17.34051], [6.103924, 7.243873, 18.218405], [6.181, 4.537509, 19.235574], [0.031654, 6.348299, 20.095506], [0.030852, 3.558196, 20.985367], [4.169341, 6.403711, 0.951573], [6.225457, 8.2117, 1.82319], [6.225797, 5.498354, 2.778986], [4.171186, 7.279252, 3.811092], [4.168899, 4.507394, 4.41027], [6.306172, 6.3565, 15.379596], [0.149791, 8.346222, 14.019391], [4.162324, 5.578924, 13.583883], [6.132993, 7.379635, 12.547073], [6.236413, 4.698532, 11.428534], [4.19935, 6.47176, 10.58646], [6.217177, 8.274253, 9.735989], [6.243432, 5.578479, 8.693596], [0.084695, 7.343583, 7.705915], [4.189436, 4.575745, 7.040476], [6.241504, 6.341167, 5.743031], [-0.006759, 8.260037, 16.663691], [0.084358, 1.890971, 15.329154], [0.025844, 2.532909, 18.235006], [0.052464, -0.098361, 19.246891], [2.101447, 1.726883, 20.029916], [2.109915, -1.019204, 21.008779], [6.223898, 1.805238, 0.907066], [0.067793, 3.614975, 1.780374], [0.063296, 0.909636, 2.768771], [6.226799, 2.685335, 3.783264], [6.227496, -0.069227, 4.450995], [-1.765919, -0.582553, 15.184607], [2.058392, 3.756534, 14.020808], [6.14849, 0.961908, 13.542621], [0.078124, 2.717369, 12.388471], [0.098862, 0.055243, 11.442115], [6.22612, 1.874651, 10.601177], [0.085728, 3.689842, 9.680899], [0.083522, 0.976911, 8.731943], [2.13849, 2.746657, 7.69297], [6.242187, -0.019171, 7.090602], [0.07435, 1.751015, 5.754056], [2.034781, 3.607105, 16.653793], [4.118865, 5.475748, 17.143009], [2.141617, 7.2697, 18.183522], [2.09561, 4.542639, 19.234133], [4.130943, 6.336267, 20.070132], [4.137122, 3.572179, 21.022123], [0.06807, 6.403529, 0.948913], [2.118849, 8.224625, 1.811396], [2.119541, 5.495218, 2.763818], [0.072359, 7.278611, 3.80104], [0.070535, 4.507134, 4.416858], [2.011084, 6.45526, 15.369074], [4.201885, 8.348515, 14.817491], [0.09599, 5.594131, 13.31138], [2.269972, 7.390194, 12.52979], [2.14908, 4.693372, 11.428689], [0.086591, 6.501626, 10.573519], [2.170579, 8.271097, 9.722549], [2.139748, 5.579337, 8.698386], [4.188584, 7.338917, 7.674888], [0.086648, 4.571955, 7.053197], [2.121203, 6.338583, 5.741627]]}, "relaxed_by_dft_angstrom": {"symbols": ["Ag", "Ag", "Ag", "Ag", "Ag", "Ag", "Ag", "Ag", "Ag", "Ag", "Ag", "Ag", "Ag", "Ag", "Ag", "Ag", "Ag", "Ag", "Ag", "Ag", "Ag", "Ag", "Ag", "Ag", "Ag", "Ag", "Ag", "Ag", "Ag", "Ag", "Ag", "Ag", "Ag", "Ag", "Ag", "Ag", "Ag", "Ag", "Ag", "Ag", "Ag", "Ag", "Ag", "Ag", "Ag", "Ag", "Ag", "Ag", "Ag", "Ag", "Ag", "Ag", "Ag", "Ag", "Ag", "B", "Ag", "Ag", "Ag", "Ag", "Ag", "Ag", "Ag", "Ag", "Ag", "Ag", "Ag", "Ag", "Ag", "Ag", "Ag", "Ag", "Ag", "Ag", "Ag", "Ag", "Ag", "Ag", "Ag", "Ag", "Ag", "Ag", "Ag", "Ag", "Ag", "Ag", "Ag", "Ag"], "cell": [[8.2096, 0.0, 0.0], [0.0, 9.178612, 0.0], [-2.086607, -0.99435, 21.018016]], "positions": [[2.290842, 9.905298, 16.977166], [5.947082, 0.751736, 17.02073], [4.136998, 2.647892, 18.248829], [4.120094, -0.100797, 19.103463], [6.168588, 1.710794, 20.016778], [6.164255, -1.014395, 20.997041], [2.11613, 1.806089, 0.925509], [4.16808, 3.615018, 1.783962], [4.176172, 0.912137, 2.779409], [2.118507, 2.690244, 3.792963], [2.121964, -0.059982, 4.44642], [4.14946, 2.178359, 15.273613], [6.301846, 3.76174, 14.023529], [2.235227, 0.951829, 13.500544], [4.191389, 2.828949, 12.393754], [4.189834, 0.063698, 11.560672], [2.150281, 1.876631, 10.579368], [4.191862, 3.690315, 9.655752], [4.18899, 0.970511, 8.733858], [6.240219, 2.757947, 7.683499], [2.133503, -0.008735, 7.079743], [4.182981, 1.763099, 5.748753], [6.233313, 3.630617, 16.650252], [0.051464, 5.440188, 17.328082], [6.099627, 7.235063, 18.213164], [6.181613, 4.533336, 19.236122], [0.030384, 6.344267, 20.090085], [0.02768, 3.555007, 20.989459], [4.167415, 6.403513, 0.953593], [6.224867, 8.212961, 1.820093], [6.22445, 5.505371, 2.783492], [4.172589, 7.288915, 3.817277], [4.171909, 4.512355, 4.41367], [6.295931, 6.344611, 15.382905], [0.152489, 8.344769, 14.020297], [4.167585, 5.574054, 13.587729], [6.130926, 7.375919, 12.54117], [6.238382, 4.694695, 11.428883], [4.20202, 6.466022, 10.581939], [6.217485, 8.272971, 9.732187], [6.246352, 5.581585, 8.689436], [0.083916, 7.351632, 7.695379], [4.191905, 4.586436, 7.038187], [6.245199, 6.363113, 5.745436], [0.008449, 8.242163, 16.667866], [0.062106, 1.883082, 15.325896], [0.02356, 2.526288, 18.233272], [0.046613, -0.103196, 19.242808], [2.098542, 1.723301, 20.03171], [2.107689, -1.020236, 21.009187], [6.223587, 1.805385, 0.914613], [0.069111, 3.61546, 1.781117], [0.062986, 0.911735, 2.773137], [6.227982, 2.690275, 3.795209], [6.226392, -0.065998, 4.451412], [-1.780699, -0.546809, 15.208295], [2.064117, 3.752583, 14.024904], [6.153186, 0.960853, 13.495457], [0.07953, 2.720895, 12.383979], [0.096043, 0.052797, 11.440515], [6.227623, 1.872169, 10.589667], [0.08314, 3.690344, 9.67398], [0.084196, 0.979886, 8.726247], [2.137614, 2.756466, 7.675705], [6.243829, -0.010881, 7.085089], [0.076125, 1.765881, 5.750759], [2.040624, 3.5927, 16.650691], [4.119018, 5.473019, 17.132706], [2.150657, 7.256754, 18.183213], [2.092072, 4.533223, 19.234737], [4.132386, 6.330703, 20.071757], [4.137548, 3.571498, 21.025201], [0.069761, 6.402432, 0.953737], [2.117402, 8.226206, 1.809798], [2.121788, 5.499955, 2.770639], [0.073264, 7.290367, 3.811207], [0.068504, 4.516652, 4.416685], [2.015636, 6.442943, 15.370981], [4.179513, 8.356834, 14.821548], [0.090767, 5.592277, 13.324952], [2.27314, 7.384262, 12.533685], [2.146078, 4.692922, 11.426824], [0.084048, 6.499883, 10.579041], [2.168517, 8.26818, 9.723312], [2.137686, 5.582604, 8.693252], [4.188395, 7.349596, 7.662629], [0.087238, 4.582411, 7.04536], [2.120568, 6.357707, 5.74245]]}}, {"cell": "clean Σ9(221) tilt boundary", "dft_version": "0.2.0", "k_mesh": [4, 4, 2], "energy_eV": -729973.9654584253, "stress_GPa": [[0.9094, 0.0, -0.0], [0.0, -0.1898, 0.0012], [-0.0, 0.0012, -0.1653]], "total_site_moment_bohr_magnetons": 0.0, "start_made_by": "relaxation in the learned potential PET-OMat", "start_angstrom": {"symbols": ["Ag", "Ag", "Ag", "Ag", "Ag", "Ag", "Ag", "Ag", "Ag", "Ag", "Ag", "Ag", "Ag", "Ag", "Ag", "Ag", "Ag", "Ag", "Ag", "Ag", "Ag", "Ag", "Ag", "Ag", "Ag", "Ag", "Ag", "Ag", "Ag", "Ag", "Ag", "Ag", "Ag", "Ag", "Ag", "Ag", "Ag", "Ag", "Ag", "Ag", "Ag", "Ag", "Ag", "Ag", "Ag", "Ag", "Ag", "Ag", "Ag", "Ag", "Ag", "Ag", "Ag", "Ag", "Ag", "Ag", "Ag", "Ag", "Ag", "Ag", "Ag", "Ag", "Ag", "Ag", "Ag", "Ag", "Ag", "Ag", "Ag", "Ag", "Ag", "Ag", "Ag", "Ag", "Ag", "Ag", "Ag", "Ag", "Ag", "Ag", "Ag", "Ag", "Ag", "Ag", "Ag", "Ag", "Ag", "Ag", "Ag", "Ag", "Ag", "Ag", "Ag", "Ag", "Ag", "Ag"], "cell": [[8.707596, 0.0, -0.0], [-0.0, 8.707596, -0.0], [0.0, -0.87076, 22.539511]], "positions": [[0.721107, 5.164327, 16.982692], [2.172373, 0.85327, 18.207372], [0.721107, 3.188183, 18.85959], [2.172373, 5.669962, 19.395938], [0.721107, -0.659623, 20.12996], [2.172373, 1.745143, 20.911504], [0.721107, 4.210205, 21.51801], [2.172373, 6.636723, 22.15543], [0.721107, 1.18628, 0.41057], [2.172373, 3.612797, 1.04799], [0.721107, 6.07786, 1.654497], [2.172373, 8.482626, 2.43604], [0.721107, 2.153041, 3.170062], [2.172373, 4.634819, 3.706411], [0.721107, 6.969732, 4.358628], [2.172373, 2.658675, 5.583309], [2.172373, 7.520952, 16.382705], [0.721107, 1.277627, 15.784224], [2.172373, 3.648886, 15.05628], [0.721107, 6.07953, 14.312937], [2.172373, -0.187838, 13.683051], [0.721107, 2.218915, 13.018023], [2.172373, 4.634779, 12.289835], [0.721107, 7.057175, 11.613167], [2.172373, 0.765828, 10.952833], [0.721107, 3.188224, 10.276165], [2.172373, 5.604088, 9.547977], [0.721107, 8.010841, 8.882949], [2.172373, 1.743473, 8.253064], [0.721107, 4.174116, 7.50972], [2.172373, 6.545376, 6.781776], [0.721107, 0.302051, 6.183296], [3.623639, 5.164327, 16.982692], [5.074905, 0.85327, 18.207372], [3.623639, 3.188183, 18.85959], [5.074905, 5.669962, 19.395938], [3.623639, -0.659623, 20.12996], [5.074905, 1.745143, 20.911504], [3.623639, 4.210205, 21.51801], [5.074905, 6.636723, 22.15543], [3.623639, 1.18628, 0.41057], [5.074905, 3.612797, 1.04799], [3.623639, 6.07786, 1.654497], [5.074905, 8.482626, 2.43604], [3.623639, 2.153041, 3.170062], [5.074905, 4.634819, 3.706411], [3.623639, 6.969732, 4.358628], [5.074905, 2.658675, 5.583309], [5.074905, 7.520952, 16.382705], [3.623639, 1.277627, 15.784224], [5.074905, 3.648886, 15.05628], [3.623639, 6.07953, 14.312937], [5.074905, -0.187838, 13.683051], [3.623639, 2.218915, 13.018023], [5.074905, 4.634779, 12.289835], [3.623639, 7.057175, 11.613167], [5.074905, 0.765828, 10.952833], [3.623639, 3.188224, 10.276165], [5.074905, 5.604088, 9.547977], [3.623639, 8.010841, 8.882949], [5.074905, 1.743473, 8.253064], [3.623639, 4.174116, 7.50972], [5.074905, 6.545376, 6.781776], [3.623639, 0.302051, 6.183296], [6.526171, 5.164327, 16.982692], [7.977437, 0.85327, 18.207372], [6.526171, 3.188183, 18.85959], [7.977437, 5.669962, 19.395938], [6.526171, -0.659623, 20.12996], [7.977437, 1.745143, 20.911504], [6.526171, 4.210205, 21.51801], [7.977437, 6.636723, 22.15543], [6.526171, 1.18628, 0.41057], [7.977437, 3.612797, 1.04799], [6.526171, 6.07786, 1.654497], [7.977437, 8.482626, 2.43604], [6.526171, 2.153041, 3.170062], [7.977437, 4.634819, 3.706411], [6.526171, 6.969732, 4.358628], [7.977437, 2.658675, 5.583309], [7.977437, 7.520952, 16.382705], [6.526171, 1.277627, 15.784224], [7.977437, 3.648886, 15.05628], [6.526171, 6.07953, 14.312937], [7.977437, -0.187838, 13.683051], [6.526171, 2.218915, 13.018023], [7.977437, 4.634779, 12.289835], [6.526171, 7.057175, 11.613167], [7.977437, 0.765828, 10.952833], [6.526171, 3.188224, 10.276165], [7.977437, 5.604088, 9.547977], [6.526171, 8.010841, 8.882949], [7.977437, 1.743473, 8.253064], [6.526171, 4.174116, 7.50972], [7.977437, 6.545376, 6.781776], [6.526171, 0.302051, 6.183296]]}, "relaxed_by_dft_angstrom": {"symbols": ["Ag", "Ag", "Ag", "Ag", "Ag", "Ag", "Ag", "Ag", "Ag", "Ag", "Ag", "Ag", "Ag", "Ag", "Ag", "Ag", "Ag", "Ag", "Ag", "Ag", "Ag", "Ag", "Ag", "Ag", "Ag", "Ag", "Ag", "Ag", "Ag", "Ag", "Ag", "Ag", "Ag", "Ag", "Ag", "Ag", "Ag", "Ag", "Ag", "Ag", "Ag", "Ag", "Ag", "Ag", "Ag", "Ag", "Ag", "Ag", "Ag", "Ag", "Ag", "Ag", "Ag", "Ag", "Ag", "Ag", "Ag", "Ag", "Ag", "Ag", "Ag", "Ag", "Ag", "Ag", "Ag", "Ag", "Ag", "Ag", "Ag", "Ag", "Ag", "Ag", "Ag", "Ag", "Ag", "Ag", "Ag", "Ag", "Ag", "Ag", "Ag", "Ag", "Ag", "Ag", "Ag", "Ag", "Ag", "Ag", "Ag", "Ag", "Ag", "Ag", "Ag", "Ag", "Ag", "Ag"], "cell": [[8.707596, 0.0, 0.0], [0.0, 8.707596, 0.0], [0.0, -0.87076, 22.539511]], "positions": [[0.721107, 5.164327, 16.982692], [2.172373, 0.85327, 18.207372], [0.721107, 3.188183, 18.85959], [2.172373, 5.669962, 19.395938], [0.721107, -0.659623, 20.12996], [2.172373, 1.745143, 20.911504], [0.721107, 4.210205, 21.51801], [2.172373, 6.636723, 22.15543], [0.721107, 1.18628, 0.41057], [2.172373, 3.612797, 1.04799], [0.721107, 6.07786, 1.654497], [2.172373, 8.482626, 2.43604], [0.721107, 2.153041, 3.170062], [2.172373, 4.634819, 3.706411], [0.721107, 6.969732, 4.358628], [2.172373, 2.658675, 5.583309], [2.172373, 7.520952, 16.382705], [0.721107, 1.277627, 15.784224], [2.172373, 3.648886, 15.05628], [0.721107, 6.07953, 14.312937], [2.172373, -0.187838, 13.683051], [0.721107, 2.218915, 13.018023], [2.172373, 4.634779, 12.289835], [0.721107, 7.057175, 11.613167], [2.172373, 0.765828, 10.952833], [0.721107, 3.188224, 10.276165], [2.172373, 5.604088, 9.547977], [0.721107, 8.010841, 8.882949], [2.172373, 1.743473, 8.253064], [0.721107, 4.174116, 7.50972], [2.172373, 6.545376, 6.781776], [0.721107, 0.302051, 6.183296], [3.623639, 5.164327, 16.982692], [5.074905, 0.85327, 18.207372], [3.623639, 3.188183, 18.85959], [5.074905, 5.669962, 19.395938], [3.623639, -0.659623, 20.12996], [5.074905, 1.745143, 20.911504], [3.623639, 4.210205, 21.51801], [5.074905, 6.636723, 22.15543], [3.623639, 1.18628, 0.41057], [5.074905, 3.612797, 1.04799], [3.623639, 6.07786, 1.654497], [5.074905, 8.482626, 2.43604], [3.623639, 2.153041, 3.170062], [5.074905, 4.634819, 3.706411], [3.623639, 6.969732, 4.358628], [5.074905, 2.658675, 5.583309], [5.074905, 7.520952, 16.382705], [3.623639, 1.277627, 15.784224], [5.074905, 3.648886, 15.05628], [3.623639, 6.07953, 14.312937], [5.074905, -0.187838, 13.683051], [3.623639, 2.218915, 13.018023], [5.074905, 4.634779, 12.289835], [3.623639, 7.057175, 11.613167], [5.074905, 0.765828, 10.952833], [3.623639, 3.188224, 10.276165], [5.074905, 5.604088, 9.547977], [3.623639, 8.010841, 8.882949], [5.074905, 1.743473, 8.253064], [3.623639, 4.174116, 7.50972], [5.074905, 6.545376, 6.781776], [3.623639, 0.302051, 6.183296], [6.526171, 5.164327, 16.982692], [7.977437, 0.85327, 18.207372], [6.526171, 3.188183, 18.85959], [7.977437, 5.669962, 19.395938], [6.526171, -0.659623, 20.12996], [7.977437, 1.745143, 20.911504], [6.526171, 4.210205, 21.51801], [7.977437, 6.636723, 22.15543], [6.526171, 1.18628, 0.41057], [7.977437, 3.612797, 1.04799], [6.526171, 6.07786, 1.654497], [7.977437, 8.482626, 2.43604], [6.526171, 2.153041, 3.170062], [7.977437, 4.634819, 3.706411], [6.526171, 6.969732, 4.358628], [7.977437, 2.658675, 5.583309], [7.977437, 7.520952, 16.382705], [6.526171, 1.277627, 15.784224], [7.977437, 3.648886, 15.05628], [6.526171, 6.07953, 14.312937], [7.977437, -0.187838, 13.683051], [6.526171, 2.218915, 13.018023], [7.977437, 4.634779, 12.289835], [6.526171, 7.057175, 11.613167], [7.977437, 0.765828, 10.952833], [6.526171, 3.188224, 10.276165], [7.977437, 5.604088, 9.547977], [6.526171, 8.010841, 8.882949], [7.977437, 1.743473, 8.253064], [6.526171, 4.174116, 7.50972], [7.977437, 6.545376, 6.781776], [6.526171, 0.302051, 6.183296]]}}, {"cell": "Σ9(221) tilt boundary with one B", "site": "interstitial, with like sites only 2.89 Å apart, 8 neighbours at 2.25–2.66 Å and the next at 3.63", "energy_from_the_grain_eV": -0.433, "k_mesh": [4, 4, 2], "energy_eV": -730128.5567710428, "stress_GPa": [[0.7193, -0.0, -0.0], [-0.0, -0.298, 0.0512], [-0.0, 0.0512, -0.315]], "total_site_moment_bohr_magnetons": 0.0, "start_made_by": "relaxation in the learned potential PET-OMat", "start_angstrom": {"symbols": ["Ag", "Ag", "Ag", "Ag", "Ag", "Ag", "Ag", "Ag", "Ag", "Ag", "Ag", "Ag", "Ag", "Ag", "Ag", "Ag", "Ag", "Ag", "Ag", "Ag", "Ag", "Ag", "Ag", "Ag", "Ag", "Ag", "Ag", "Ag", "Ag", "Ag", "Ag", "Ag", "Ag", "Ag", "Ag", "Ag", "Ag", "Ag", "Ag", "Ag", "Ag", "Ag", "Ag", "Ag", "Ag", "Ag", "Ag", "Ag", "Ag", "Ag", "Ag", "Ag", "Ag", "Ag", "Ag", "Ag", "Ag", "Ag", "Ag", "Ag", "Ag", "Ag", "Ag", "Ag", "Ag", "Ag", "Ag", "Ag", "Ag", "Ag", "Ag", "Ag", "Ag", "Ag", "Ag", "Ag", "Ag", "Ag", "Ag", "Ag", "Ag", "Ag", "Ag", "Ag", "Ag", "Ag", "Ag", "Ag", "Ag", "Ag", "Ag", "Ag", "Ag", "Ag", "Ag", "Ag", "B"], "cell": [[8.707596, 0.0, 0.0], [0.0, 8.707596, 0.0], [0.0, -0.87076, 22.539511]], "positions": [[0.721581, 5.173792, 16.991649], [2.170069, 0.859671, 18.208567], [0.721581, 3.194092, 18.863036], [2.172575, 5.661629, 19.408555], [0.721581, -0.66378, 20.129561], [2.16975, 1.74949, 20.908344], [0.721581, 4.193177, 21.539926], [2.174646, 6.623989, 22.151211], [0.721581, 1.195157, 0.392838], [2.185208, 3.587819, 1.080982], [0.721581, 6.055055, 1.661061], [2.14633, 8.470786, 2.385227], [0.721581, 2.168968, 3.178755], [2.198434, 4.656172, 3.725341], [0.721581, 6.979924, 4.356666], [2.144681, 2.701097, 5.616049], [2.173203, 7.527356, 16.388148], [0.721581, 1.283512, 15.786407], [2.171887, 3.656873, 15.064598], [0.721581, 6.089591, 14.321926], [2.173643, -0.178522, 13.690782], [0.721581, 2.228179, 13.024985], [2.172275, 4.647865, 12.302993], [0.721581, 7.072338, 11.621482], [2.172842, 0.77332, 10.959963], [0.721581, 3.200683, 10.293165], [2.172541, 5.623031, 9.564397], [0.721581, 8.017707, 8.879408], [2.173204, 1.749289, 8.26934], [0.721581, 4.194657, 7.550832], [2.176066, 6.548006, 6.772491], [0.721581, 0.308262, 6.197284], [3.623161, 5.171757, 16.98925], [5.075379, 0.858675, 18.207289], [3.623942, 3.18936, 18.856857], [5.075379, 5.663084, 19.402946], [3.623136, -0.664288, 20.117436], [5.075379, 1.745958, 20.905659], [3.624358, 4.191617, 21.522744], [5.075379, 6.627493, 22.148094], [3.616062, 1.189148, 0.377115], [5.075379, 3.582623, 1.074186], [3.624078, 6.049079, 1.644711], [5.075379, 8.46049, 2.343632], [3.614962, 2.08135, 3.23241], [5.075379, 4.660254, 3.725507], [3.624273, 7.040025, 4.329991], [5.075379, 2.693593, 5.624483], [5.075379, 7.52635, 16.386947], [3.623759, 1.285022, 15.78961], [5.075379, 3.656865, 15.063894], [3.624239, 6.087936, 14.322224], [5.075379, -0.177877, 13.692139], [3.623355, 2.228384, 13.026731], [5.075379, 4.645535, 12.301267], [3.624263, 7.06869, 11.625188], [5.075379, 0.772397, 10.966647], [3.62032, 3.203433, 10.293734], [5.075379, 5.623656, 9.566027], [3.621304, 8.017183, 8.881565], [5.075379, 1.757233, 8.294356], [3.624031, 4.191592, 7.535378], [5.075379, 6.521294, 6.776137], [3.617212, 0.331992, 6.181458], [6.527597, 5.171757, 16.98925], [7.980689, 0.859671, 18.208567], [6.526816, 3.18936, 18.856857], [7.978183, 5.661629, 19.408555], [6.527622, -0.664288, 20.117436], [7.981008, 1.74949, 20.908344], [6.5264, 4.191617, 21.522744], [7.976112, 6.623989, 22.151211], [6.534696, 1.189148, 0.377115], [7.96555, 3.587819, 1.080982], [6.52668, 6.049079, 1.644711], [8.004428, 8.470786, 2.385227], [6.535796, 2.08135, 3.23241], [7.952324, 4.656172, 3.725341], [6.526485, 7.040025, 4.329991], [8.006077, 2.701097, 5.616049], [7.977555, 7.527356, 16.388148], [6.526999, 1.285022, 15.78961], [7.978871, 3.656873, 15.064598], [6.526519, 6.087936, 14.322224], [7.977115, -0.178522, 13.690782], [6.527404, 2.228384, 13.026731], [7.978483, 4.647865, 12.302993], [6.526495, 7.06869, 11.625188], [7.977916, 0.77332, 10.959963], [6.530438, 3.203433, 10.293734], [7.978217, 5.623031, 9.564397], [6.529454, 8.017183, 8.881565], [7.977554, 1.749289, 8.26934], [6.526727, 4.191592, 7.535378], [7.974692, 6.548006, 6.772491], [6.533546, 0.331992, 6.181458], [5.075379, 0.613575, 4.414635]]}, "relaxed_by_dft_angstrom": {"symbols": ["Ag", "Ag", "Ag", "Ag", "Ag", "Ag", "Ag", "Ag", "Ag", "Ag", "Ag", "Ag", "Ag", "Ag", "Ag", "Ag", "Ag", "Ag", "Ag", "Ag", "Ag", "Ag", "Ag", "Ag", "Ag", "Ag", "Ag", "Ag", "Ag", "Ag", "Ag", "Ag", "Ag", "Ag", "Ag", "Ag", "Ag", "Ag", "Ag", "Ag", "Ag", "Ag", "Ag", "Ag", "Ag", "Ag", "Ag", "Ag", "Ag", "Ag", "Ag", "Ag", "Ag", "Ag", "Ag", "Ag", "Ag", "Ag", "Ag", "Ag", "Ag", "Ag", "Ag", "Ag", "Ag", "Ag", "Ag", "Ag", "Ag", "Ag", "Ag", "Ag", "Ag", "Ag", "Ag", "Ag", "Ag", "Ag", "Ag", "Ag", "Ag", "Ag", "Ag", "Ag", "Ag", "Ag", "Ag", "Ag", "Ag", "Ag", "Ag", "Ag", "Ag", "Ag", "Ag", "Ag", "B"], "cell": [[8.707596, 0.0, 0.0], [0.0, 8.707596, 0.0], [0.0, -0.87076, 22.539511]], "positions": [[0.721581, 5.180887, 16.9937], [2.169608, 0.855593, 18.213402], [0.721581, 3.19555, 18.846227], [2.172335, 5.668457, 19.40346], [0.721581, -0.671816, 20.123957], [2.168937, 1.752907, 20.901819], [0.721581, 4.194075, 21.533159], [2.174872, 6.624153, 22.155454], [0.721581, 1.196602, 0.385633], [2.185673, 3.593452, 1.08084], [0.721581, 6.056631, 1.664561], [2.147014, 8.479246, 2.387312], [0.721581, 2.169885, 3.171885], [2.201126, 4.657431, 3.736872], [0.721581, 6.978959, 4.354346], [2.149381, 2.686616, 5.605051], [2.173081, 7.529113, 16.40116], [0.721581, 1.291045, 15.795884], [2.171211, 3.652517, 15.080334], [0.721581, 6.092284, 14.326476], [2.171786, -0.178084, 13.69896], [0.721581, 2.230439, 13.028899], [2.172269, 4.646393, 12.312692], [0.721581, 7.068464, 11.623392], [2.171462, 0.772753, 10.963922], [0.721581, 3.201943, 10.291675], [2.172452, 5.616918, 9.562293], [0.721581, 8.016736, 8.881062], [2.171715, 1.752655, 8.271796], [0.721581, 4.196415, 7.531043], [2.176493, 6.544517, 6.77066], [0.721581, 0.303931, 6.196625], [3.623019, 5.175962, 16.988207], [5.075379, 0.85858, 18.209021], [3.621828, 3.190477, 18.840646], [5.075379, 5.668918, 19.39434], [3.623841, -0.671565, 20.108001], [5.075379, 1.749977, 20.897639], [3.624989, 4.194325, 21.514009], [5.075379, 6.626533, 22.143945], [3.615815, 1.191094, 0.36559], [5.075379, 3.588048, 1.077526], [3.622421, 6.050178, 1.649163], [5.075379, 8.453441, 2.319621], [3.616422, 2.090216, 3.213692], [5.075379, 4.668624, 3.742542], [3.622141, 7.050158, 4.33101], [5.075379, 2.683584, 5.617269], [5.075379, 7.530282, 16.396244], [3.623098, 1.288649, 15.795278], [5.075379, 3.652229, 15.076376], [3.623797, 6.091687, 14.328164], [5.075379, -0.177207, 13.697635], [3.622278, 2.230212, 13.028434], [5.075379, 4.642919, 12.310938], [3.623638, 7.066794, 11.62696], [5.075379, 0.772142, 10.969813], [3.619886, 3.206828, 10.291449], [5.075379, 5.619832, 9.565403], [3.621353, 8.014381, 8.885397], [5.075379, 1.760657, 8.296454], [3.624449, 4.189997, 7.519216], [5.075379, 6.516643, 6.773767], [3.611623, 0.324573, 6.208174], [6.527739, 5.175962, 16.988207], [7.98115, 0.855593, 18.213402], [6.52893, 3.190477, 18.840646], [7.978423, 5.668457, 19.40346], [6.526917, -0.671565, 20.108001], [7.981821, 1.752907, 20.901819], [6.525769, 4.194325, 21.514009], [7.975886, 6.624153, 22.155454], [6.534943, 1.191094, 0.36559], [7.965085, 3.593452, 1.08084], [6.528337, 6.050178, 1.649163], [8.003744, 8.479246, 2.387312], [6.534336, 2.090216, 3.213692], [7.949632, 4.657431, 3.736872], [6.528618, 7.050158, 4.33101], [8.001377, 2.686616, 5.605051], [7.977677, 7.529113, 16.40116], [6.52766, 1.288649, 15.795278], [7.979547, 3.652517, 15.080334], [6.526961, 6.091687, 14.328164], [7.978972, -0.178084, 13.69896], [6.52848, 2.230212, 13.028434], [7.978489, 4.646393, 12.312692], [6.52712, 7.066794, 11.62696], [7.979296, 0.772753, 10.963922], [6.530872, 3.206828, 10.291449], [7.978306, 5.616918, 9.562293], [6.529405, 8.014381, 8.885397], [7.979043, 1.752655, 8.271796], [6.526309, 4.189997, 7.519216], [7.974265, 6.544517, 6.77066], [6.539135, 0.324573, 6.208174], [5.075379, 0.568377, 4.413714]]}}, {"cell": "Σ9(221) tilt boundary with one B", "site": "interstitial, with like sites only 2.48 Å apart, 7 neighbours at 2.18–2.78 Å and the next at 3.38", "energy_from_the_grain_eV": -0.196, "k_mesh": [4, 4, 2], "energy_eV": -730128.3199796772, "stress_GPa": [[0.6785, 0.0371, 0.029], [0.0371, -0.5723, 0.3999], [0.029, 0.3999, -0.32]], "total_site_moment_bohr_magnetons": 0.0, "start_made_by": "relaxation in the learned potential PET-OMat", "start_angstrom": {"symbols": ["Ag", "Ag", "Ag", "Ag", "Ag", "Ag", "Ag", "Ag", "Ag", "Ag", "Ag", "Ag", "Ag", "Ag", "Ag", "Ag", "Ag", "Ag", "Ag", "Ag", "Ag", "Ag", "Ag", "Ag", "Ag", "Ag", "Ag", "Ag", "Ag", "Ag", "Ag", "Ag", "Ag", "Ag", "Ag", "Ag", "Ag", "Ag", "Ag", "Ag", "Ag", "Ag", "Ag", "Ag", "Ag", "Ag", "Ag", "Ag", "Ag", "Ag", "Ag", "Ag", "Ag", "Ag", "Ag", "Ag", "Ag", "Ag", "Ag", "Ag", "Ag", "Ag", "Ag", "Ag", "Ag", "Ag", "Ag", "Ag", "Ag", "Ag", "Ag", "Ag", "Ag", "Ag", "Ag", "Ag", "Ag", "Ag", "Ag", "Ag", "Ag", "Ag", "Ag", "Ag", "Ag", "Ag", "Ag", "Ag", "Ag", "Ag", "Ag", "Ag", "Ag", "Ag", "Ag", "Ag", "B"], "cell": [[8.707596, 0.0, 0.0], [0.0, 8.707596, 0.0], [0.0, -0.87076, 22.539511]], "positions": [[0.722513, 5.168042, 16.973554], [2.181123, 0.891387, 18.204419], [0.733495, 3.233101, 18.86643], [2.180853, 5.740002, 19.37634], [0.734068, -0.602286, 20.146385], [2.179532, 1.822061, 20.899986], [0.729805, 4.312154, 21.502647], [2.187423, 6.712679, 22.192634], [0.741606, 1.269329, 0.398612], [2.168326, 3.75394, 1.010178], [0.743752, 6.16675, 1.68778], [2.199824, 8.622151, 2.499284], [0.70335, 2.286806, 3.086681], [2.184727, 4.705855, 3.824536], [0.716314, 7.029578, 4.358738], [2.161744, 2.478017, 5.50674], [2.173219, 7.520953, 16.405225], [0.724574, 1.256229, 15.776586], [2.171935, 3.626709, 15.064872], [0.71941, 6.056363, 14.31551], [2.169481, -0.229076, 13.690627], [0.715051, 2.179953, 13.027247], [2.16439, 4.586947, 12.297027], [0.714309, 6.991428, 11.608381], [2.161677, 0.709937, 10.981317], [0.705334, 3.131447, 10.289694], [2.159998, 5.503434, 9.527106], [0.717315, 7.920649, 8.909825], [2.148134, 1.686583, 8.297585], [0.7184, 4.056778, 7.452128], [2.155603, 6.413431, 6.767485], [0.674526, 0.220103, 6.286374], [3.62594, 5.163588, 16.976578], [5.084959, 0.891783, 18.202372], [3.635996, 3.230193, 18.870595], [5.08497, 5.738548, 19.3749], [3.634598, -0.604997, 20.137694], [5.093577, 1.821423, 20.896667], [3.634552, 4.315202, 21.500848], [5.088427, 6.710238, 22.185481], [3.637094, 1.27884, 0.356672], [5.099306, 3.749882, 1.006361], [3.638422, 6.13396, 1.697524], [5.098545, 8.60397, 2.459574], [3.617426, 2.381302, 2.999791], [5.096431, 4.693283, 3.831307], [3.647123, 7.061514, 4.366113], [5.03682, 2.435014, 5.4879], [5.075069, 7.521068, 16.404456], [3.627437, 1.256782, 15.778266], [5.077232, 3.626055, 15.064615], [3.621933, 6.051574, 14.324264], [5.073381, -0.228777, 13.690133], [3.619704, 2.180521, 13.030016], [5.070687, 4.585882, 12.297287], [3.617043, 6.984711, 11.633406], [5.069039, 0.709493, 10.980042], [3.612625, 3.131515, 10.289902], [5.066503, 5.503401, 9.528816], [3.611082, 7.909597, 8.962299], [5.064911, 1.684192, 8.294838], [3.613461, 4.053242, 7.448895], [5.077619, 6.414589, 6.774828], [3.585248, 0.174358, 6.386369], [6.529481, 5.168087, 16.972625], [7.988693, 0.891134, 18.205812], [6.541137, 3.231374, 18.863554], [7.986949, 5.74172, 19.374939], [6.536106, -0.602601, 20.139022], [7.993035, 1.817563, 20.907042], [6.541424, 4.308091, 21.497397], [7.9886, 6.710543, 22.173339], [6.542215, 1.269441, 0.386914], [7.987332, 3.733891, 1.022789], [6.53621, 6.155943, 1.681922], [8.001373, 8.567703, 2.424029], [6.553763, 2.277741, 3.081616], [7.991183, 4.678019, 3.775552], [6.566886, 7.028671, 4.350982], [7.961443, 2.548475, 5.535624], [7.978035, 7.523391, 16.400933], [6.531334, 1.255932, 15.776514], [7.978312, 3.628066, 15.06318], [6.52398, 6.056611, 14.316064], [7.97554, -0.229089, 13.681994], [6.52522, 2.179407, 13.026473], [7.970668, 4.592382, 12.294898], [6.519227, 6.991401, 11.610479], [7.970072, 0.705057, 10.961054], [6.51932, 3.131062, 10.28689], [7.965799, 5.508531, 9.513504], [6.512159, 7.920428, 8.914869], [7.959762, 1.690906, 8.276637], [6.495076, 4.05177, 7.436934], [7.969576, 6.435979, 6.770072], [6.526246, 0.210822, 6.288871], [3.860957, 0.634649, 4.262222]]}, "relaxed_by_dft_angstrom": {"symbols": ["Ag", "Ag", "Ag", "Ag", "Ag", "Ag", "Ag", "Ag", "Ag", "Ag", "Ag", "Ag", "Ag", "Ag", "Ag", "Ag", "Ag", "Ag", "Ag", "Ag", "Ag", "Ag", "Ag", "Ag", "Ag", "Ag", "Ag", "Ag", "Ag", "Ag", "Ag", "Ag", "Ag", "Ag", "Ag", "Ag", "Ag", "Ag", "Ag", "Ag", "Ag", "Ag", "Ag", "Ag", "Ag", "Ag", "Ag", "Ag", "Ag", "Ag", "Ag", "Ag", "Ag", "Ag", "Ag", "Ag", "Ag", "Ag", "Ag", "Ag", "Ag", "Ag", "Ag", "Ag", "Ag", "Ag", "Ag", "Ag", "Ag", "Ag", "Ag", "Ag", "Ag", "Ag", "Ag", "Ag", "Ag", "Ag", "Ag", "Ag", "Ag", "Ag", "Ag", "Ag", "Ag", "Ag", "Ag", "Ag", "Ag", "Ag", "Ag", "Ag", "Ag", "Ag", "Ag", "Ag", "B"], "cell": [[8.707596, 0.0, 0.0], [0.0, 8.707596, 0.0], [0.0, -0.87076, 22.539511]], "positions": [[0.722046, 5.168868, 16.972452], [2.180815, 0.893153, 18.205426], [0.731471, 3.236817, 18.854549], [2.179488, 5.751506, 19.368509], [0.73407, -0.604898, 20.138626], [2.178272, 1.826499, 20.895165], [0.72954, 4.315803, 21.493065], [2.189953, 6.712603, 22.198224], [0.74234, 1.269492, 0.395188], [2.166764, 3.755049, 1.009063], [0.743278, 6.166041, 1.687967], [2.200391, 8.617535, 2.491408], [0.704894, 2.284357, 3.087901], [2.183044, 4.704839, 3.836987], [0.714505, 7.030124, 4.355385], [2.166163, 2.4825, 5.506979], [2.173068, 7.519932, 16.420199], [0.723655, 1.255645, 15.779768], [2.17028, 3.617422, 15.07945], [0.718972, 6.05711, 14.321709], [2.168448, -0.231443, 13.698511], [0.713979, 2.179961, 13.026739], [2.164151, 4.582266, 12.308199], [0.71502, 6.988345, 11.610894], [2.162432, 0.70756, 10.984205], [0.704856, 3.131804, 10.288668], [2.160483, 5.502212, 9.532337], [0.717815, 7.917989, 8.906032], [2.14856, 1.686779, 8.29693], [0.720168, 4.05873, 7.44689], [2.154116, 6.409525, 6.761592], [0.678702, 0.220354, 6.280608], [3.62544, 5.160632, 16.97549], [5.084903, 0.894387, 18.202863], [3.635193, 3.231907, 18.85967], [5.084565, 5.75022, 19.366111], [3.635214, -0.606636, 20.133712], [5.095143, 1.825643, 20.891875], [3.635784, 4.317228, 21.492331], [5.089719, 6.710267, 22.188199], [3.638148, 1.279123, 0.349218], [5.103512, 3.749737, 1.008183], [3.639231, 6.125524, 1.699935], [5.098614, 8.592966, 2.444776], [3.61649, 2.395785, 2.986648], [5.097715, 4.696165, 3.843691], [3.640974, 7.049301, 4.364465], [5.04053, 2.450355, 5.493284], [5.075007, 7.520231, 16.417827], [3.626133, 1.253708, 15.781269], [5.077514, 3.617262, 15.078356], [3.621247, 6.050369, 14.330865], [5.073889, -0.230582, 13.696643], [3.619888, 2.180214, 13.032275], [5.071659, 4.581746, 12.308176], [3.617056, 6.982885, 11.637914], [5.068961, 0.707609, 10.980983], [3.613567, 3.13115, 10.289296], [5.065557, 5.503083, 9.532681], [3.611222, 7.908303, 8.964638], [5.06685, 1.684789, 8.292846], [3.613231, 4.058177, 7.447912], [5.08033, 6.410496, 6.764512], [3.587841, 0.170452, 6.396192], [6.529305, 5.168271, 16.970827], [7.988808, 0.895441, 18.206204], [6.541684, 3.234959, 18.85164], [7.986082, 5.754199, 19.366006], [6.536776, -0.60563, 20.129623], [7.993484, 1.820147, 20.902806], [6.542071, 4.312375, 21.48735], [7.991581, 6.712746, 22.173305], [6.543202, 1.270556, 0.381887], [7.988692, 3.737917, 1.021716], [6.538605, 6.154667, 1.681402], [8.000799, 8.575821, 2.43006], [6.550395, 2.275149, 3.08393], [7.990582, 4.677279, 3.776606], [6.566387, 7.030662, 4.348232], [7.963978, 2.550882, 5.534184], [7.977757, 7.522552, 16.419847], [6.530286, 1.255111, 15.778776], [7.978027, 3.619389, 15.076567], [6.523855, 6.057624, 14.321932], [7.975515, -0.2309, 13.687551], [6.525897, 2.179891, 13.024705], [7.971, 4.590304, 12.305426], [6.519207, 6.988368, 11.61149], [7.970139, 0.70038, 10.959007], [6.520624, 3.132597, 10.284385], [7.965816, 5.505466, 9.51454], [6.50967, 7.917722, 8.907904], [7.96149, 1.688732, 8.274654], [6.49532, 4.053585, 7.433126], [7.968915, 6.431427, 6.765164], [6.528586, 0.213825, 6.282661], [3.838687, 0.637996, 4.259515]]}}, {"cell": "Σ9(221) tilt boundary with one B", "site": "interstitial, with like sites only 2.89 Å apart, 6 neighbours at 2.18–2.21 Å and the next at 3.42", "energy_from_the_grain_eV": -0.035, "k_mesh": [4, 4, 2], "energy_eV": -730128.1525040593, "stress_GPa": [[0.2198, -0.0, -0.0], [-0.0, -0.7262, -0.1114], [-0.0, -0.1114, -0.5767]], "total_site_moment_bohr_magnetons": 0.0, "start_made_by": "relaxation in the learned potential PET-OMat", "start_angstrom": {"symbols": ["Ag", "Ag", "Ag", "Ag", "Ag", "Ag", "Ag", "Ag", "Ag", "Ag", "Ag", "Ag", "Ag", "Ag", "Ag", "Ag", "Ag", "Ag", "Ag", "Ag", "Ag", "Ag", "Ag", "Ag", "Ag", "Ag", "Ag", "Ag", "Ag", "Ag", "Ag", "Ag", "Ag", "Ag", "Ag", "Ag", "Ag", "Ag", "Ag", "Ag", "Ag", "Ag", "Ag", "Ag", "Ag", "Ag", "Ag", "Ag", "Ag", "Ag", "Ag", "Ag", "Ag", "Ag", "Ag", "Ag", "Ag", "Ag", "Ag", "Ag", "Ag", "Ag", "Ag", "Ag", "Ag", "Ag", "Ag", "Ag", "Ag", "Ag", "Ag", "Ag", "Ag", "Ag", "Ag", "Ag", "Ag", "Ag", "Ag", "Ag", "Ag", "Ag", "Ag", "Ag", "Ag", "Ag", "Ag", "Ag", "Ag", "Ag", "Ag", "Ag", "Ag", "Ag", "Ag", "Ag", "B"], "cell": [[8.707596, 0.0, 0.0], [0.0, 8.707596, 0.0], [0.0, -0.87076, 22.539511]], "positions": [[0.706783, 5.094586, 16.918723], [2.161639, 0.928001, 18.171491], [0.710477, 3.219906, 18.886623], [2.114309, 5.737515, 19.246146], [0.708203, -0.606263, 20.127995], [2.150446, 1.785496, 20.938916], [0.713372, 4.264753, 21.527139], [2.12301, 6.711518, 22.230988], [0.706638, 1.237554, 0.439881], [2.157154, 3.632687, 1.107399], [0.713533, 6.100435, 1.689553], [2.167816, 8.526757, 2.470735], [0.714037, 2.179711, 3.196774], [2.172232, 4.658731, 3.758545], [0.718179, 6.994288, 4.370257], [2.170556, 2.652843, 5.601851], [2.170361, 7.487126, 16.429909], [0.716122, 1.236308, 15.757524], [2.171027, 3.596449, 15.010996], [0.719557, 6.060353, 14.306053], [2.172643, -0.225259, 13.688311], [0.723482, 2.17538, 12.988841], [2.172676, 4.612198, 12.286101], [0.722591, 7.034038, 11.611667], [2.173818, 0.73434, 10.945562], [0.722134, 3.169648, 10.275886], [2.173386, 5.586864, 9.551167], [0.721767, 7.990141, 8.882467], [2.172864, 1.731697, 8.265295], [0.722011, 4.165238, 7.520856], [2.171768, 6.53174, 6.782788], [0.722153, 0.300863, 6.202576], [3.624113, 5.078557, 16.917986], [5.086587, 0.928001, 18.171491], [3.624113, 3.218738, 18.925266], [5.133917, 5.737515, 19.246146], [3.624113, -0.507367, 20.088516], [5.09778, 1.785496, 20.938916], [3.624113, 4.155285, 21.626592], [5.125216, 6.711518, 22.230988], [3.624113, 1.251422, 0.444193], [5.091072, 3.632687, 1.107399], [3.624113, 6.108603, 1.712833], [5.08041, 8.526757, 2.470735], [3.624113, 2.180486, 3.20448], [5.075994, 4.658731, 3.758545], [3.624113, 7.001621, 4.376736], [5.07767, 2.652843, 5.601851], [5.077865, 7.487126, 16.429909], [3.624113, 1.232004, 15.755814], [5.077199, 3.596449, 15.010996], [3.624113, 6.061662, 14.309205], [5.075583, -0.225259, 13.688311], [3.624113, 2.176812, 12.992094], [5.07555, 4.612198, 12.286101], [3.624113, 7.033053, 11.613561], [5.074407, 0.73434, 10.945562], [3.624113, 3.170444, 10.277414], [5.07484, 5.586864, 9.551167], [3.624113, 7.988435, 8.883705], [5.075362, 1.731697, 8.265295], [3.624113, 4.165147, 7.516943], [5.076458, 6.53174, 6.782788], [3.624113, 0.303608, 6.208033], [6.541443, 5.094586, 16.918723], [7.977911, 0.88753, 18.19221], [6.537749, 3.219906, 18.886623], [7.977911, 5.72178, 19.340438], [6.540023, -0.606263, 20.127995], [7.977911, 1.787252, 20.925433], [6.534853, 4.264753, 21.527139], [7.977911, 6.68287, 22.171075], [6.541588, 1.237554, 0.439881], [7.977911, 3.660324, 1.065512], [6.534693, 6.100435, 1.689553], [7.977911, 8.508448, 2.445094], [6.534189, 2.179711, 3.196774], [7.977911, 4.651557, 3.745083], [6.530047, 6.994288, 4.370257], [7.977911, 2.656293, 5.605275], [7.977911, 7.491159, 16.42271], [6.532104, 1.236308, 15.757524], [7.977911, 3.599366, 14.99462], [6.528669, 6.060353, 14.306053], [7.977911, -0.224315, 13.683737], [6.524744, 2.17538, 12.988841], [7.977911, 4.612519, 12.278879], [6.525635, 7.034038, 11.611667], [7.977911, 0.734911, 10.945088], [6.526092, 3.169648, 10.275886], [7.977911, 5.588339, 9.550095], [6.526459, 7.990141, 8.882467], [7.977911, 1.730144, 8.264216], [6.526215, 4.165238, 7.520856], [7.977911, 6.531744, 6.783908], [6.526073, 0.300863, 6.202576], [3.624113, 6.138951, 20.748156]]}, "relaxed_by_dft_angstrom": {"symbols": ["Ag", "Ag", "Ag", "Ag", "Ag", "Ag", "Ag", "Ag", "Ag", "Ag", "Ag", "Ag", "Ag", "Ag", "Ag", "Ag", "Ag", "Ag", "Ag", "Ag", "Ag", "Ag", "Ag", "Ag", "Ag", "Ag", "Ag", "Ag", "Ag", "Ag", "Ag", "Ag", "Ag", "Ag", "Ag", "Ag", "Ag", "Ag", "Ag", "Ag", "Ag", "Ag", "Ag", "Ag", "Ag", "Ag", "Ag", "Ag", "Ag", "Ag", "Ag", "Ag", "Ag", "Ag", "Ag", "Ag", "Ag", "Ag", "Ag", "Ag", "Ag", "Ag", "Ag", "Ag", "Ag", "Ag", "Ag", "Ag", "Ag", "Ag", "Ag", "Ag", "Ag", "Ag", "Ag", "Ag", "Ag", "Ag", "Ag", "Ag", "Ag", "Ag", "Ag", "Ag", "Ag", "Ag", "Ag", "Ag", "Ag", "Ag", "Ag", "Ag", "Ag", "Ag", "Ag", "Ag", "B"], "cell": [[8.707596, 0.0, 0.0], [0.0, 8.707596, 0.0], [0.0, -0.87076, 22.539511]], "positions": [[0.700764, 5.08566, 16.910307], [2.161294, 0.936016, 18.177101], [0.710351, 3.228318, 18.881999], [2.10002, 5.761326, 19.216756], [0.71088, -0.606305, 20.131631], [2.148603, 1.791006, 20.937756], [0.715124, 4.268812, 21.520583], [2.119649, 6.712453, 22.242808], [0.706982, 1.234229, 0.43497], [2.156632, 3.629488, 1.113393], [0.71385, 6.094608, 1.691121], [2.17054, 8.530047, 2.473219], [0.712765, 2.169107, 3.199645], [2.17249, 4.65767, 3.768518], [0.718831, 6.996363, 4.364675], [2.168506, 2.653275, 5.600628], [2.169429, 7.483623, 16.453975], [0.715444, 1.232854, 15.7652], [2.170777, 3.588007, 15.023211], [0.718913, 6.065553, 14.31042], [2.171495, -0.224123, 13.696237], [0.725414, 2.176641, 12.987172], [2.172054, 4.611344, 12.293739], [0.722101, 7.035566, 11.612228], [2.174753, 0.734326, 10.943392], [0.722627, 3.170237, 10.268239], [2.173659, 5.58596, 9.551864], [0.721432, 7.988792, 8.876983], [2.173346, 1.727839, 8.259537], [0.721531, 4.169723, 7.508863], [2.171719, 6.526834, 6.774059], [0.722257, 0.298325, 6.190921], [3.624113, 5.071771, 16.916078], [5.086932, 0.936016, 18.177101], [3.624113, 3.233911, 18.925327], [5.148206, 5.761326, 19.216756], [3.624113, -0.495484, 20.089079], [5.099623, 1.791006, 20.937756], [3.624113, 4.14594, 21.629807], [5.128577, 6.712453, 22.242808], [3.624113, 1.249369, 0.437292], [5.091594, 3.629488, 1.113393], [3.624113, 6.101107, 1.71291], [5.077686, 8.530047, 2.473219], [3.624113, 2.170658, 3.207219], [5.075736, 4.65767, 3.768518], [3.624113, 7.000374, 4.370451], [5.07972, 2.653275, 5.600628], [5.078797, 7.483623, 16.453975], [3.624113, 1.227694, 15.759886], [5.077449, 3.588007, 15.023211], [3.624113, 6.065428, 14.315695], [5.076731, -0.224123, 13.696237], [3.624113, 2.178806, 12.991237], [5.076172, 4.611344, 12.293739], [3.624113, 7.035087, 11.616025], [5.073473, 0.734326, 10.943392], [3.624113, 3.172869, 10.271318], [5.074567, 5.58596, 9.551864], [3.624113, 7.986079, 8.875825], [5.074879, 1.727839, 8.259537], [3.624113, 4.169555, 7.503943], [5.076506, 6.526834, 6.774059], [3.624113, 0.303493, 6.192856], [6.547462, 5.08566, 16.910307], [7.977911, 0.893284, 18.20111], [6.537875, 3.228318, 18.881999], [7.977911, 5.738385, 19.336542], [6.537346, -0.606305, 20.131631], [7.977911, 1.790974, 20.926058], [6.533102, 4.268812, 21.520583], [7.977911, 6.677503, 22.176324], [6.541244, 1.234229, 0.43497], [7.977911, 3.660344, 1.070379], [6.534376, 6.094608, 1.691121], [7.977911, 8.510184, 2.451316], [6.535461, 2.169107, 3.199645], [7.977911, 4.65021, 3.761409], [6.529395, 6.996363, 4.364675], [7.977911, 2.650028, 5.603791], [7.977911, 7.48851, 16.447125], [6.532782, 1.232854, 15.7652], [7.977911, 3.587799, 14.999766], [6.529313, 6.065553, 14.31042], [7.977911, -0.22167, 13.690734], [6.522812, 2.176641, 12.987172], [7.977911, 4.611049, 12.283285], [6.526125, 7.035566, 11.612228], [7.977911, 0.737681, 10.9451], [6.525599, 3.170237, 10.268239], [7.977911, 5.586265, 9.55102], [6.526794, 7.988792, 8.876983], [7.977911, 1.725482, 8.25828], [6.526695, 4.169723, 7.508863], [7.977911, 6.525675, 6.777676], [6.525969, 0.298325, 6.190921], [3.624113, 6.133155, 20.735758]]}}, {"cell": "Σ9(221) tilt boundary with one B", "site": "in place of one Ag, 0.8 Å from site 1, with like sites only 2.90 Å apart, 5 neighbours at 2.24–2.35 Å and the next at 2.76", "energy_from_the_grain_eV": -0.003, "k_mesh": [4, 4, 2], "energy_eV": -722524.1375152261, "stress_GPa": [[1.3053, -0.0017, -0.0072], [-0.0017, 0.3474, -0.2265], [-0.0072, -0.2265, 0.8663]], "total_site_moment_bohr_magnetons": 0.0, "start_made_by": "relaxation in the learned potential PET-OMat", "start_angstrom": {"symbols": ["Ag", "Ag", "Ag", "Ag", "Ag", "Ag", "Ag", "Ag", "Ag", "Ag", "Ag", "Ag", "Ag", "Ag", "Ag", "B", "Ag", "Ag", "Ag", "Ag", "Ag", "Ag", "Ag", "Ag", "Ag", "Ag", "Ag", "Ag", "Ag", "Ag", "Ag", "Ag", "Ag", "Ag", "Ag", "Ag", "Ag", "Ag", "Ag", "Ag", "Ag", "Ag", "Ag", "Ag", "Ag", "Ag", "Ag", "Ag", "Ag", "Ag", "Ag", "Ag", "Ag", "Ag", "Ag", "Ag", "Ag", "Ag", "Ag", "Ag", "Ag", "Ag", "Ag", "Ag", "Ag", "Ag", "Ag", "Ag", "Ag", "Ag", "Ag", "Ag", "Ag", "Ag", "Ag", "Ag", "Ag", "Ag", "Ag", "Ag", "Ag", "Ag", "Ag", "Ag", "Ag", "Ag", "Ag", "Ag", "Ag", "Ag", "Ag", "Ag", "Ag", "Ag", "Ag", "Ag"], "cell": [[8.707596, 0.0, 0.0], [0.0, 8.707596, 0.0], [0.0, -0.87076, 22.539511]], "positions": [[0.726244, 5.176116, 16.994989], [2.173084, 0.82621, 18.236242], [0.723873, 3.167358, 18.880661], [2.173142, 5.63585, 19.436617], [0.723878, -0.690245, 20.175452], [2.172325, 1.706396, 20.971369], [0.727239, 4.15425, 21.559113], [2.168734, 6.601742, 22.207287], [0.721435, 1.139739, 0.489874], [2.172506, 3.562385, 1.192266], [0.729737, 6.00647, 1.67666], [2.16748, 8.391993, 2.52068], [0.748744, 2.084076, 3.301391], [2.177983, 4.15869, 4.933257], [0.756031, 6.723241, 4.38373], [2.145092, 1.952221, 5.127391], [2.173511, 7.542745, 16.355024], [0.725457, 1.318536, 15.796029], [2.173786, 3.689464, 15.028349], [0.725658, 6.120632, 14.29277], [2.174391, -0.116953, 13.660471], [0.727514, 2.281605, 12.976058], [2.174548, 4.696932, 12.240639], [0.726847, 7.155372, 11.597591], [2.174451, 0.87106, 10.860781], [0.741822, 3.258328, 10.180853], [2.179437, 5.730256, 9.544297], [0.734023, 8.154541, 8.821102], [2.171447, 1.883381, 7.896562], [0.734862, 4.319659, 7.483478], [2.178368, 6.680512, 6.811745], [0.744323, 0.372206, 5.893986], [3.620299, 5.17511, 16.994907], [5.07008, 0.819925, 18.227019], [3.62295, 3.167801, 18.882466], [5.071255, 5.634506, 19.424314], [3.618971, -0.689709, 20.176893], [5.079731, 1.693877, 20.933999], [3.61524, 4.155144, 21.561036], [5.06744, 6.595711, 22.188205], [3.618367, 1.141241, 0.496496], [5.067046, 3.530705, 1.059648], [3.599022, 6.013395, 1.677507], [5.055593, 8.406182, 2.523631], [3.592743, 2.079285, 3.33024], [5.054194, 4.565112, 3.630576], [3.585088, 6.747377, 4.387601], [5.100097, 2.77765, 5.631416], [5.073955, 7.536109, 16.355238], [3.62312, 1.318808, 15.795395], [5.072581, 3.689846, 15.037137], [3.622475, 6.120596, 14.292097], [5.076363, -0.122553, 13.678453], [3.620784, 2.281708, 12.97471], [5.065939, 4.693946, 12.25159], [3.623734, 7.156075, 11.595785], [5.077114, 0.849735, 10.930786], [3.606724, 3.257989, 10.176286], [5.072247, 5.710614, 9.543699], [3.615149, 8.159388, 8.817893], [5.078789, 1.809302, 8.213825], [3.631269, 4.310877, 7.470267], [5.073964, 6.695125, 6.807515], [3.61103, 0.408156, 5.887858], [6.526663, 5.181951, 16.993135], [7.982552, 0.819874, 18.226168], [6.526824, 3.163759, 18.852887], [7.98201, 5.633847, 19.423781], [6.525388, -0.701406, 20.15623], [7.971137, 1.694234, 20.931546], [6.524299, 4.160942, 21.527772], [7.978461, 6.593987, 22.187272], [6.524667, 1.109236, 0.473638], [7.980332, 3.530488, 1.056184], [6.518868, 6.035096, 1.654844], [7.991882, 8.400445, 2.521716], [6.526608, 2.06769, 3.231403], [7.958806, 4.558253, 3.634076], [6.522361, 6.867712, 4.39463], [8.028195, 2.765246, 5.635354], [7.979828, 7.535959, 16.355183], [6.52764, 1.320359, 15.803713], [7.982259, 3.689463, 15.038227], [6.527438, 6.112855, 14.29502], [7.979507, -0.122722, 13.679318], [6.527628, 2.283157, 13.002311], [7.989206, 4.693773, 12.254325], [6.527984, 7.135076, 11.611762], [7.979269, 0.848496, 10.932951], [6.528239, 3.267996, 10.247965], [7.988321, 5.712435, 9.549201], [6.527991, 8.111342, 8.866485], [7.977995, 1.806879, 8.219679], [6.54004, 4.288128, 7.518771], [7.982964, 6.690571, 6.807544], [6.534021, 0.379237, 6.072504]]}, "relaxed_by_dft_angstrom": {"symbols": ["Ag", "Ag", "Ag", "Ag", "Ag", "Ag", "Ag", "Ag", "Ag", "Ag", "Ag", "Ag", "Ag", "Ag", "Ag", "B", "Ag", "Ag", "Ag", "Ag", "Ag", "Ag", "Ag", "Ag", "Ag", "Ag", "Ag", "Ag", "Ag", "Ag", "Ag", "Ag", "Ag", "Ag", "Ag", "Ag", "Ag", "Ag", "Ag", "Ag", "Ag", "Ag", "Ag", "Ag", "Ag", "Ag", "Ag", "Ag", "Ag", "Ag", "Ag", "Ag", "Ag", "Ag", "Ag", "Ag", "Ag", "Ag", "Ag", "Ag", "Ag", "Ag", "Ag", "Ag", "Ag", "Ag", "Ag", "Ag", "Ag", "Ag", "Ag", "Ag", "Ag", "Ag", "Ag", "Ag", "Ag", "Ag", "Ag", "Ag", "Ag", "Ag", "Ag", "Ag", "Ag", "Ag", "Ag", "Ag", "Ag", "Ag", "Ag", "Ag", "Ag", "Ag", "Ag", "Ag"], "cell": [[8.707596, 0.0, 0.0], [0.0, 8.707596, 0.0], [0.0, -0.87076, 22.539511]], "positions": [[0.726172, 5.180845, 16.991865], [2.172478, 0.825795, 18.241896], [0.721477, 3.168073, 18.860366], [2.172321, 5.642688, 19.427497], [0.721793, -0.698482, 20.164886], [2.171367, 1.706794, 20.963053], [0.727316, 4.154709, 21.547592], [2.169479, 6.598328, 22.206479], [0.721835, 1.138528, 0.479086], [2.173372, 3.562859, 1.181328], [0.735498, 5.998272, 1.682164], [2.168089, 8.391278, 2.512199], [0.747639, 2.08607, 3.286304], [2.179574, 4.197411, 4.896318], [0.756225, 6.737252, 4.378293], [2.138417, 1.968516, 5.161198], [2.173821, 7.549135, 16.366591], [0.724027, 1.32973, 15.806332], [2.17377, 3.68556, 15.041575], [0.726226, 6.126597, 14.295853], [2.174233, -0.114447, 13.668365], [0.726331, 2.283508, 12.978812], [2.174606, 4.694828, 12.249619], [0.725877, 7.154564, 11.597087], [2.174658, 0.870767, 10.864094], [0.741549, 3.258081, 10.177271], [2.178924, 5.722235, 9.542593], [0.733334, 8.150674, 8.8218], [2.172608, 1.874781, 7.922763], [0.737091, 4.306377, 7.467114], [2.179087, 6.665774, 6.812206], [0.737376, 0.354747, 5.926548], [3.620692, 5.180435, 16.991642], [5.070372, 0.818023, 18.233093], [3.622589, 3.168349, 18.861615], [5.070405, 5.638541, 19.420758], [3.620749, -0.698017, 20.166277], [5.078741, 1.695697, 20.928984], [3.615504, 4.154978, 21.549607], [5.067555, 6.593136, 22.192731], [3.616857, 1.13979, 0.48556], [5.06704, 3.532229, 1.06332], [3.598128, 6.004003, 1.683049], [5.053765, 8.411078, 2.523892], [3.592706, 2.081032, 3.317939], [5.061389, 4.56753, 3.641251], [3.587246, 6.758007, 4.382024], [5.098064, 2.762117, 5.623594], [5.073068, 7.541072, 16.366579], [3.622715, 1.329834, 15.805986], [5.073294, 3.689125, 15.04877], [3.621822, 6.126834, 14.295154], [5.077451, -0.118821, 13.688727], [3.622023, 2.283735, 12.977447], [5.066093, 4.692824, 12.260182], [3.625048, 7.155268, 11.595681], [5.077659, 0.850159, 10.932185], [3.607636, 3.257913, 10.173277], [5.0726, 5.7031, 9.541131], [3.616936, 8.154805, 8.819182], [5.080668, 1.809919, 8.215631], [3.627877, 4.300221, 7.455789], [5.07172, 6.690292, 6.807227], [3.613172, 0.392886, 5.915068], [6.526929, 5.188591, 16.994584], [7.981225, 0.818055, 18.232216], [6.525254, 3.164685, 18.835011], [7.981071, 5.637923, 19.420552], [6.525247, -0.709328, 20.148154], [7.970187, 1.696202, 20.9263], [6.524367, 4.158559, 21.522695], [7.979259, 6.591697, 22.19228], [6.523547, 1.110748, 0.461995], [7.981718, 3.533431, 1.059393], [6.520715, 6.035913, 1.656824], [7.994236, 8.406009, 2.523156], [6.52624, 2.065686, 3.222097], [7.961282, 4.56145, 3.643428], [6.523765, 6.871258, 4.396633], [8.026316, 2.749935, 5.625135], [7.9817, 7.540701, 16.366714], [6.526809, 1.331631, 15.814881], [7.981572, 3.688946, 15.04982], [6.52741, 6.117332, 14.300899], [7.978328, -0.119187, 13.689434], [6.527975, 2.28375, 13.005107], [7.989618, 4.692531, 12.262285], [6.528368, 7.134586, 11.61289], [7.979694, 0.849208, 10.933666], [6.528195, 3.271575, 10.243146], [7.988155, 5.70393, 9.545759], [6.529103, 8.109954, 8.867484], [7.975981, 1.808769, 8.219887], [6.539399, 4.290031, 7.494279], [7.985544, 6.683631, 6.807418], [6.533342, 0.372013, 6.080173]]}}, {"cell": "clean Σ5(100) twist boundary", "dft_version": "0.2.0", "k_mesh": [4, 4, 2], "energy_eV": -760389.0121489483, "stress_GPa": [[1.06, -0.0286, 0.0035], [-0.0286, 1.1029, 0.0017], [0.0035, 0.0017, 0.3469]], "total_site_moment_bohr_magnetons": 0.0, "start_made_by": "relaxation in the learned potential PET-OMat", "start_angstrom": {"symbols": ["Ag", "Ag", "Ag", "Ag", "Ag", "Ag", "Ag", "Ag", "Ag", "Ag", "Ag", "Ag", "Ag", "Ag", "Ag", "Ag", "Ag", "Ag", "Ag", "Ag", "Ag", "Ag", "Ag", "Ag", "Ag", "Ag", "Ag", "Ag", "Ag", "Ag", "Ag", "Ag", "Ag", "Ag", "Ag", "Ag", "Ag", "Ag", "Ag", "Ag", "Ag", "Ag", "Ag", "Ag", "Ag", "Ag", "Ag", "Ag", "Ag", "Ag", "Ag", "Ag", "Ag", "Ag", "Ag", "Ag", "Ag", "Ag", "Ag", "Ag", "Ag", "Ag", "Ag", "Ag", "Ag", "Ag", "Ag", "Ag", "Ag", "Ag", "Ag", "Ag", "Ag", "Ag", "Ag", "Ag", "Ag", "Ag", "Ag", "Ag", "Ag", "Ag", "Ag", "Ag", "Ag", "Ag", "Ag", "Ag", "Ag", "Ag", "Ag", "Ag", "Ag", "Ag", "Ag", "Ag", "Ag", "Ag", "Ag", "Ag"], "cell": [[8.707596, -2.902532, 0.0], [2.902532, 8.707596, 0.0], [2.322026, 1.161013, 21.199068]], "positions": [[11.021211, 4.079211, 16.88076], [5.206446, 4.1582, 17.155065], [5.296016, 6.994522, 17.153913], [2.237293, 1.16633, 17.154943], [11.03289, 1.100667, 17.155405], [12.455213, 5.500447, 19.139728], [6.668747, 5.534104, 19.210138], [9.589259, 2.657854, 19.149111], [3.795747, 2.606174, 19.139265], [3.732892, 5.552141, 19.139755], [-0.008127, 0.016319, 0.010571], [8.709951, 0.014754, 0.010355], [8.705249, 2.922838, 0.026208], [5.210651, 4.075877, 21.194002], [2.883923, 5.822948, 0.010787], [1.460686, 1.498269, 2.080482], [10.183007, 1.446574, 2.080454], [10.120153, 4.392542, 2.080945], [4.32664, 4.340861, 2.071099], [7.247153, 1.464612, 2.010072], [2.894688, 2.919504, 4.33945], [2.883009, 5.898048, 4.064805], [11.678606, 5.832385, 4.065267], [8.619883, 0.004194, 4.066297], [8.709453, 2.840515, 4.065145], [4.288993, 7.327638, 14.664679], [9.570921, -0.274099, 14.938984], [9.044216, 3.734495, 14.664339], [11.366513, 2.102775, 14.664801], [4.868726, 3.152712, 14.665831], [9.279566, 1.719918, 12.680479], [2.859581, 2.92118, 12.670633], [11.018485, 4.080808, 12.609606], [4.670999, 5.236505, 12.680016], [12.765568, 6.440314, 12.679989], [11.311748, 2.048092, 10.610105], [4.931215, 3.218429, 10.609889], [4.352328, 7.274881, 10.625742], [9.563571, -0.276166, 10.594468], [8.984685, 3.780286, 10.610321], [4.636334, 5.278797, 8.539731], [1.150331, 0.558401, 8.540221], [9.2449, 1.762211, 8.540194], [2.897414, 2.917907, 8.610604], [11.056318, 4.077535, 8.549577], [9.626907, -0.328923, 6.555531], [9.047174, 3.846004, 6.554378], [2.549387, 4.89594, 6.555409], [4.871683, 3.26422, 6.555871], [4.344979, 7.272814, 6.281226], [5.216147, 1.176679, 16.88076], [11.01151, 7.060732, 17.155065], [8.198548, 1.189458, 17.153913], [8.042357, 4.068862, 17.154943], [8.130358, 6.905731, 17.155405], [6.650149, 2.597915, 19.139728], [9.571279, -0.27096, 19.210138], [6.686728, 8.462918, 19.149111], [9.600811, 5.508705, 19.139265], [6.635424, -0.252923, 19.139755], [5.796937, 2.918851, 0.010571], [5.807419, 5.819818, 0.010355], [2.900185, 0.020306, 0.026208], [11.015715, 6.978409, 21.194002], [5.786455, 0.017884, 0.010787], [7.26575, 4.400801, 2.080482], [7.280476, 7.251638, 2.080454], [4.315089, 1.49001, 2.080945], [7.229172, -1.464203, 2.071099], [4.344621, 7.269675, 2.010072], [8.699752, 5.822036, 4.33945], [5.785541, 0.092984, 4.064805], [5.873543, 2.929853, 4.065267], [5.717351, 5.809258, 4.066297], [2.904389, -0.062016, 4.065145], [7.191525, 1.522574, 14.664679], [6.668389, 5.530965, 14.938984], [3.239152, 0.831964, 14.664339], [8.463981, 7.907839, 14.664801], [10.673789, 6.055243, 14.665831], [6.377034, 7.524982, 12.680479], [8.664645, 5.823712, 12.670633], [5.213421, 1.178276, 12.609606], [7.573531, -0.568559, 12.680016], [6.960504, 3.537782, 12.679989], [5.506684, -0.85444, 10.610105], [10.736278, 6.120961, 10.609889], [7.25486, 1.469817, 10.625742], [6.661039, 5.528898, 10.594468], [3.179621, 0.877754, 10.610321], [7.538866, -0.526266, 8.539731], [6.955395, 3.460933, 8.540221], [6.342368, 7.567275, 8.540194], [8.702478, 5.820439, 8.610604], [5.251254, 1.175003, 8.549577], [6.724375, 5.476141, 6.555531], [3.24211, 0.943472, 6.554378], [5.451919, -0.909124, 6.555409], [10.676747, 6.166752, 6.555871], [7.247511, 1.46775, 6.281226]]}, "relaxed_by_dft_angstrom": {"symbols": ["Ag", "Ag", "Ag", "Ag", "Ag", "Ag", "Ag", "Ag", "Ag", "Ag", "Ag", "Ag", "Ag", "Ag", "Ag", "Ag", "Ag", "Ag", "Ag", "Ag", "Ag", "Ag", "Ag", "Ag", "Ag", "Ag", "Ag", "Ag", "Ag", "Ag", "Ag", "Ag", "Ag", "Ag", "Ag", "Ag", "Ag", "Ag", "Ag", "Ag", "Ag", "Ag", "Ag", "Ag", "Ag", "Ag", "Ag", "Ag", "Ag", "Ag", "Ag", "Ag", "Ag", "Ag", "Ag", "Ag", "Ag", "Ag", "Ag", "Ag", "Ag", "Ag", "Ag", "Ag", "Ag", "Ag", "Ag", "Ag", "Ag", "Ag", "Ag", "Ag", "Ag", "Ag", "Ag", "Ag", "Ag", "Ag", "Ag", "Ag", "Ag", "Ag", "Ag", "Ag", "Ag", "Ag", "Ag", "Ag", "Ag", "Ag", "Ag", "Ag", "Ag", "Ag", "Ag", "Ag", "Ag", "Ag", "Ag", "Ag"], "cell": [[8.707596, -2.902532, 0.0], [2.902532, 8.707596, 0.0], [2.322026, 1.161013, 21.199068]], "positions": [[11.021211, 4.079211, 16.88076], [5.206446, 4.1582, 17.155065], [5.296016, 6.994522, 17.153913], [2.237293, 1.16633, 17.154943], [11.03289, 1.100667, 17.155405], [12.455213, 5.500447, 19.139728], [6.668747, 5.534104, 19.210138], [9.58926, 2.657854, 19.149111], [3.795747, 2.606173, 19.139265], [3.732892, 5.552141, 19.139755], [-0.008127, 0.016319, 0.010571], [8.709951, 0.014754, 0.010355], [8.705249, 2.922838, 0.026208], [5.210651, 4.075877, 21.194002], [2.883923, 5.822948, 0.010787], [1.460686, 1.498269, 2.080482], [10.183007, 1.446574, 2.080455], [10.120153, 4.392542, 2.080945], [4.32664, 4.340861, 2.071099], [7.247153, 1.464611, 2.010072], [2.894688, 2.919504, 4.33945], [2.883009, 5.898048, 4.064805], [11.678607, 5.832385, 4.065267], [8.619883, 0.004194, 4.066297], [8.709453, 2.840515, 4.065145], [4.288993, 7.327638, 14.664679], [9.570921, -0.274099, 14.938984], [9.044217, 3.734495, 14.664339], [11.366513, 2.102775, 14.664801], [4.868726, 3.152711, 14.665831], [9.279566, 1.719918, 12.680479], [2.859581, 2.92118, 12.670633], [11.018485, 4.080808, 12.609606], [4.670999, 5.236505, 12.680016], [12.765568, 6.440314, 12.679989], [11.311748, 2.048092, 10.610105], [4.931215, 3.218429, 10.609889], [4.352328, 7.274881, 10.625742], [9.563571, -0.276166, 10.594468], [8.984685, 3.780286, 10.610321], [4.636334, 5.278797, 8.539731], [1.150331, 0.558401, 8.540221], [9.2449, 1.762211, 8.540194], [2.897414, 2.917907, 8.610604], [11.056318, 4.077535, 8.549577], [9.626907, -0.328923, 6.555531], [9.047174, 3.846004, 6.554379], [2.549387, 4.89594, 6.555409], [4.871683, 3.26422, 6.555871], [4.344979, 7.272814, 6.281226], [5.216147, 1.176679, 16.88076], [11.01151, 7.060732, 17.155065], [8.198548, 1.189458, 17.153913], [8.042357, 4.068862, 17.154943], [8.130358, 6.905731, 17.155405], [6.650149, 2.597915, 19.139728], [9.571279, -0.27096, 19.210138], [6.686728, 8.462918, 19.149111], [9.600811, 5.508705, 19.139265], [6.635424, -0.252923, 19.139755], [5.796937, 2.918851, 0.010571], [5.807419, 5.819818, 0.010355], [2.900185, 0.020306, 0.026208], [11.015715, 6.978409, 21.194002], [5.786455, 0.017884, 0.010787], [7.26575, 4.400801, 2.080482], [7.280475, 7.251638, 2.080455], [4.315089, 1.49001, 2.080945], [7.229172, -1.464203, 2.071099], [4.344621, 7.269675, 2.010072], [8.699752, 5.822036, 4.33945], [5.785541, 0.092984, 4.064805], [5.873543, 2.929853, 4.065267], [5.717351, 5.809258, 4.066297], [2.904389, -0.062017, 4.065145], [7.191525, 1.522574, 14.664679], [6.668389, 5.530965, 14.938984], [3.239153, 0.831963, 14.664339], [8.463981, 7.907839, 14.664801], [10.67379, 6.055243, 14.665831], [6.377034, 7.524982, 12.680479], [8.664645, 5.823712, 12.670633], [5.213421, 1.178276, 12.609606], [7.573531, -0.568559, 12.680016], [6.960504, 3.537782, 12.679989], [5.506684, -0.85444, 10.610105], [10.736279, 6.120961, 10.609889], [7.25486, 1.469817, 10.625742], [6.661039, 5.528898, 10.594468], [3.179621, 0.877754, 10.610321], [7.538866, -0.526267, 8.539731], [6.955395, 3.460933, 8.540221], [6.342368, 7.567275, 8.540194], [8.702478, 5.820439, 8.610604], [5.251254, 1.175003, 8.549577], [6.724375, 5.476141, 6.555531], [3.24211, 0.943472, 6.554379], [5.451919, -0.909124, 6.555409], [10.676747, 6.166752, 6.555871], [7.247511, 1.46775, 6.281226]]}}, {"cell": "Σ5(100) twist boundary with one B", "site": "interstitial, 8 neighbours at 2.29–2.54 Å and the next at 3.27", "energy_from_the_grain_eV": -0.742, "k_mesh": [4, 4, 2], "energy_eV": -760543.9094256791, "stress_GPa": [[0.9265, -0.0226, -0.0868], [-0.0226, 0.969, -0.3051], [-0.0868, -0.3051, 0.0607]], "total_site_moment_bohr_magnetons": 0.0, "start_made_by": "relaxation in the learned potential PET-OMat", "start_angstrom": {"symbols": ["Ag", "Ag", "Ag", "Ag", "Ag", "Ag", "Ag", "Ag", "Ag", "Ag", "Ag", "Ag", "Ag", "Ag", "Ag", "Ag", "Ag", "Ag", "Ag", "Ag", "Ag", "Ag", "Ag", "Ag", "Ag", "Ag", "Ag", "Ag", "Ag", "Ag", "Ag", "Ag", "Ag", "Ag", "Ag", "Ag", "Ag", "Ag", "Ag", "Ag", "Ag", "Ag", "Ag", "Ag", "Ag", "Ag", "Ag", "Ag", "Ag", "Ag", "Ag", "Ag", "Ag", "Ag", "Ag", "Ag", "Ag", "Ag", "Ag", "Ag", "Ag", "Ag", "Ag", "Ag", "Ag", "Ag", "Ag", "Ag", "Ag", "Ag", "Ag", "Ag", "Ag", "Ag", "Ag", "Ag", "Ag", "Ag", "Ag", "Ag", "Ag", "Ag", "Ag", "Ag", "Ag", "Ag", "Ag", "Ag", "Ag", "Ag", "Ag", "Ag", "Ag", "Ag", "Ag", "Ag", "Ag", "Ag", "Ag", "Ag", "B"], "cell": [[8.707596, -2.902532, 0.0], [2.902532, 8.707596, 0.0], [2.322026, 1.161013, 21.199068]], "positions": [[10.987993, 4.013188, 16.895809], [5.16702, 4.016424, 17.19096], [5.236529, 6.819171, 17.163562], [2.176579, 0.995976, 17.101413], [11.006222, 0.980322, 17.110103], [12.414544, 5.354746, 19.142566], [6.642873, 5.385525, 19.194051], [9.539243, 2.508105, 19.115777], [3.731511, 2.449339, 19.12249], [3.675043, 5.401181, 19.139553], [-0.059692, -0.155549, -0.002801], [8.653262, -0.143309, -0.00992], [8.640874, 2.76293, 0.004155], [5.15914, 3.916316, 21.172394], [2.835353, 5.654969, -0.004478], [1.398102, 1.316301, 2.031302], [10.101426, 1.266458, 2.055577], [10.044008, 4.210687, 2.044874], [4.279559, 4.157528, 2.050287], [7.23022, 1.296104, 2.026395], [2.824361, 2.788501, 4.277992], [2.8225, 5.673764, 3.990341], [11.565671, 5.572902, 3.994099], [8.567294, -0.24208, 4.131441], [8.674624, 2.691093, 4.103822], [4.342587, 7.517749, 14.705538], [9.586887, -0.182329, 14.905463], [9.105969, 3.928071, 14.641635], [11.41636, 2.229181, 14.693377], [4.920861, 3.306558, 14.620588], [9.331328, 1.888114, 12.691774], [2.90981, 3.096107, 12.652892], [11.087106, 4.229523, 12.613794], [4.718102, 5.416751, 12.682458], [12.824671, 6.600413, 12.66335], [11.371783, 2.228874, 10.60558], [4.996642, 3.3991, 10.616911], [4.413831, 7.450376, 10.627018], [9.622617, -0.087812, 10.595564], [9.041728, 3.960527, 10.617145], [4.713111, 5.466947, 8.546656], [1.213953, 0.758952, 8.577457], [9.296537, 1.969856, 8.555931], [2.987045, 3.103275, 8.616897], [11.106577, 4.287459, 8.558339], [9.69729, -0.038868, 6.611269], [9.115635, 4.004007, 6.501299], [2.641144, 5.12601, 6.615835], [4.938873, 3.502915, 6.490715], [4.371879, 7.434607, 6.327508], [5.180565, 1.111634, 16.897872], [10.974812, 6.918713, 17.185997], [8.138787, 1.011903, 17.16299], [7.977994, 3.898123, 17.098199], [8.10332, 6.787748, 17.108659], [6.611455, 2.452427, 19.141331], [9.542145, -0.419276, 19.194422], [6.638841, 8.31094, 19.120342], [9.537851, 5.353076, 19.113565], [6.580078, -0.405765, 19.140856], [5.757514, 2.753103, 0.002642], [5.757774, 5.650729, -0.004387], [2.847169, -0.14775, 0.003321], [10.954453, 6.820112, 21.177069], [5.742347, -0.140229, -0.002033], [7.204422, 4.231065, 2.085591], [7.196856, 7.080209, 2.080038], [4.263608, 1.311154, 2.03553], [7.172475, -1.626445, 2.029409], [4.31013, 7.081185, 1.992264], [8.624746, 5.732276, 4.28149], [5.743215, -0.084161, 4.004182], [5.797529, 2.714709, 4.039373], [5.63296, 5.592559, 4.116684], [2.866754, -0.201589, 4.081284], [7.244919, 1.712673, 14.708131], [6.681685, 5.622646, 14.908434], [3.298084, 1.023441, 14.639704], [8.514184, 8.036685, 14.693848], [10.729583, 6.211773, 14.615124], [6.430465, 7.68938, 12.692083], [8.712109, 5.998236, 12.656824], [5.282727, 1.327684, 12.612961], [7.619229, -0.385249, 12.682306], [7.017713, 3.696865, 12.673142], [5.564119, -0.682074, 10.603774], [10.791195, 6.297276, 10.622929], [7.306529, 1.652894, 10.621853], [6.727205, 5.702911, 10.590371], [3.249015, 1.057268, 10.617439], [7.59558, -0.348999, 8.569148], [7.011961, 3.653013, 8.520702], [6.411844, 7.756328, 8.567161], [8.794488, 5.979897, 8.582914], [5.294081, 1.380078, 8.532784], [6.798226, 5.709891, 6.565051], [3.299596, 1.092065, 6.523844], [5.531537, -0.727895, 6.603246], [10.789617, 6.410326, 6.476737], [7.245192, 1.598684, 6.322223], [1.313241, 1.038384, 5.298518]]}, "relaxed_by_dft_angstrom": {"symbols": ["Ag", "Ag", "Ag", "Ag", "Ag", "Ag", "Ag", "Ag", "Ag", "Ag", "Ag", "Ag", "Ag", "Ag", "Ag", "Ag", "Ag", "Ag", "Ag", "Ag", "Ag", "Ag", "Ag", "Ag", "Ag", "Ag", "Ag", "Ag", "Ag", "Ag", "Ag", "Ag", "Ag", "Ag", "Ag", "Ag", "Ag", "Ag", "Ag", "Ag", "Ag", "Ag", "Ag", "Ag", "Ag", "Ag", "Ag", "Ag", "Ag", "Ag", "Ag", "Ag", "Ag", "Ag", "Ag", "Ag", "Ag", "Ag", "Ag", "Ag", "Ag", "Ag", "Ag", "Ag", "Ag", "Ag", "Ag", "Ag", "Ag", "Ag", "Ag", "Ag", "Ag", "Ag", "Ag", "Ag", "Ag", "Ag", "Ag", "Ag", "Ag", "Ag", "Ag", "Ag", "Ag", "Ag", "Ag", "Ag", "Ag", "Ag", "Ag", "Ag", "Ag", "Ag", "Ag", "Ag", "Ag", "Ag", "Ag", "Ag", "B"], "cell": [[8.707596, -2.902532, 0.0], [2.902532, 8.707596, 0.0], [2.322026, 1.161013, 21.199068]], "positions": [[10.986005, 4.01544, 16.891429], [5.167044, 4.014458, 17.188235], [5.2345, 6.819794, 17.158767], [2.17776, 0.996695, 17.100136], [11.004667, 0.987385, 17.111697], [12.413334, 5.357103, 19.140896], [6.640428, 5.383186, 19.196699], [9.538133, 2.50464, 19.119127], [3.730593, 2.448579, 19.118387], [3.677551, 5.404179, 19.136088], [-0.060027, -0.156089, -0.00265], [8.658965, -0.145237, -0.008851], [8.641737, 2.763218, -0.002481], [5.157089, 3.912123, 21.173491], [2.834111, 5.656101, -0.007168], [1.397249, 1.306009, 2.044532], [10.10118, 1.260009, 2.056264], [10.044386, 4.205817, 2.039662], [4.277327, 4.158489, 2.04453], [7.230243, 1.295438, 2.021533], [2.833925, 2.792975, 4.280997], [2.820264, 5.663243, 3.991997], [11.542053, 5.556999, 3.993819], [8.568699, -0.237905, 4.125051], [8.674407, 2.694156, 4.105186], [4.346145, 7.51637, 14.70444], [9.585919, -0.182173, 14.909755], [9.104048, 3.928382, 14.643228], [11.415777, 2.226279, 14.695129], [4.923952, 3.311073, 14.621648], [9.334213, 1.889158, 12.691681], [2.911538, 3.095453, 12.653042], [11.087841, 4.230005, 12.613829], [4.717741, 5.420142, 12.683248], [12.823786, 6.600697, 12.665836], [11.373932, 2.229364, 10.608436], [4.996992, 3.399874, 10.618935], [4.417583, 7.455367, 10.625729], [9.619766, -0.08868, 10.597777], [9.042682, 3.958959, 10.620855], [4.712568, 5.467789, 8.550404], [1.217879, 0.769162, 8.563902], [9.301552, 1.970621, 8.561417], [2.984387, 3.102953, 8.615457], [11.110575, 4.292912, 8.559066], [9.688221, -0.01338, 6.608714], [9.114779, 4.001004, 6.501106], [2.648429, 5.136018, 6.614214], [4.943632, 3.507567, 6.492045], [4.375806, 7.428615, 6.324265], [5.179525, 1.112082, 16.894157], [10.971027, 6.918354, 17.184438], [8.13642, 1.016434, 17.159422], [7.982418, 3.899274, 17.098164], [8.10124, 6.7911, 17.10952], [6.611875, 2.454441, 19.140064], [9.539698, -0.418763, 19.195795], [6.63714, 8.306931, 19.117572], [9.53502, 5.352587, 19.112794], [6.580386, -0.403362, 19.137394], [5.757998, 2.752037, 0.002022], [5.758474, 5.649557, -0.006682], [2.845395, -0.148904, 1.4e-05], [10.950947, 6.81916, 21.174272], [5.740233, -0.140174, -0.003959], [7.20388, 4.225833, 2.083157], [7.19671, 7.077351, 2.077259], [4.260446, 1.310271, 2.03939], [7.173357, -1.626571, 2.026209], [4.312024, 7.082551, 1.994878], [8.612165, 5.728572, 4.283372], [5.748677, -0.089348, 4.00473], [5.792418, 2.712649, 4.041241], [5.630736, 5.58255, 4.118952], [2.880566, -0.212926, 4.082957], [7.249303, 1.711539, 14.704319], [6.6838, 5.620314, 14.913723], [3.297497, 1.025362, 14.641967], [8.515935, 8.032723, 14.698476], [10.730574, 6.212684, 14.618477], [6.434614, 7.68806, 12.699587], [8.715746, 5.996376, 12.656205], [5.281995, 1.328939, 12.613128], [7.616907, -0.384665, 12.684232], [7.01727, 3.697395, 12.671564], [5.56338, -0.681163, 10.606534], [10.793717, 6.297237, 10.62245], [7.306399, 1.654482, 10.623481], [6.72722, 5.703703, 10.594423], [3.248527, 1.056462, 10.618441], [7.594931, -0.348365, 8.567067], [7.015295, 3.655298, 8.525554], [6.409175, 7.75681, 8.561551], [8.791763, 5.983, 8.587465], [5.294697, 1.380646, 8.536867], [6.796187, 5.708936, 6.561994], [3.318788, 1.097079, 6.524109], [5.533392, -0.726878, 6.598472], [10.783674, 6.405527, 6.481548], [7.235783, 1.611366, 6.319765], [1.311792, 1.032699, 5.304635]]}}, {"cell": "Σ5(100) twist boundary with one B", "site": "interstitial, 6 neighbours at 2.17–2.32 Å and the next at 3.46", "energy_from_the_grain_eV": -0.144, "k_mesh": [4, 4, 2], "energy_eV": -760543.2952277949, "stress_GPa": [[0.5947, -0.0219, 0.0074], [-0.0219, 0.6321, 0.0072], [0.0074, 0.0072, -0.2923]], "total_site_moment_bohr_magnetons": 0.0, "start_made_by": "relaxation in the learned potential PET-OMat", "start_angstrom": {"symbols": ["Ag", "Ag", "Ag", "Ag", "Ag", "Ag", "Ag", "Ag", "Ag", "Ag", "Ag", "Ag", "Ag", "Ag", "Ag", "Ag", "Ag", "Ag", "Ag", "Ag", "Ag", "Ag", "Ag", "Ag", "Ag", "Ag", "Ag", "Ag", "Ag", "Ag", "Ag", "Ag", "Ag", "Ag", "Ag", "Ag", "Ag", "Ag", "Ag", "Ag", "Ag", "Ag", "Ag", "Ag", "Ag", "Ag", "Ag", "Ag", "Ag", "Ag", "Ag", "Ag", "Ag", "Ag", "Ag", "Ag", "Ag", "Ag", "Ag", "Ag", "Ag", "Ag", "Ag", "Ag", "Ag", "Ag", "Ag", "Ag", "Ag", "Ag", "Ag", "Ag", "Ag", "Ag", "Ag", "Ag", "Ag", "Ag", "Ag", "Ag", "Ag", "Ag", "Ag", "Ag", "Ag", "Ag", "Ag", "Ag", "Ag", "Ag", "Ag", "Ag", "Ag", "Ag", "Ag", "Ag", "Ag", "Ag", "Ag", "Ag", "B"], "cell": [[8.707596, -2.902532, 0.0], [2.902532, 8.707596, 0.0], [2.322026, 1.161013, 21.199068]], "positions": [[11.028596, 4.084633, 16.887375], [5.21491, 4.168276, 17.164917], [5.303912, 7.007681, 17.153975], [2.241985, 1.177752, 17.166579], [11.042045, 1.107452, 17.165521], [12.461523, 5.507691, 19.140232], [6.672182, 5.545745, 19.213395], [9.598359, 2.666639, 19.150758], [3.803048, 2.61307, 19.142097], [3.740801, 5.562856, 19.140291], [-0.003048, 0.023759, 0.008463], [8.71529, 0.02171, 0.003613], [8.712452, 2.929988, 0.021239], [5.215416, 4.084082, 21.187185], [2.889145, 5.831913, 0.009386], [1.465148, 1.508487, 2.066797], [10.188209, 1.451018, 2.068701], [10.121819, 4.401046, 2.068422], [4.330904, 4.345561, 2.057535], [7.250524, 1.471626, 1.993745], [2.896655, 2.924089, 4.333221], [2.881971, 5.897909, 4.042912], [11.675219, 5.84392, 4.042883], [8.61856, 0.009013, 4.043913], [8.714825, 2.842743, 4.042924], [4.285222, 7.322307, 14.671637], [9.571863, -0.274934, 14.956267], [9.043409, 3.731458, 14.685559], [11.363624, 2.101694, 14.677443], [4.859122, 3.152493, 14.688594], [9.274613, 1.718691, 12.712339], [2.855663, 2.917693, 12.696594], [11.016971, 4.075094, 12.627726], [4.672596, 5.237105, 12.698744], [12.759572, 6.435251, 12.698384], [11.306181, 2.02253, 10.644028], [4.944292, 3.197131, 10.642689], [4.352982, 7.275161, 10.642575], [9.546419, -0.257649, 10.629019], [8.961389, 3.7619, 10.645429], [4.684139, 5.151144, 8.565351], [1.099415, 0.685036, 8.568016], [9.226169, 1.726102, 8.545256], [2.896076, 2.917308, 8.616131], [10.931157, 4.02571, 8.581652], [9.610303, -0.298229, 6.532537], [9.015769, 3.827685, 6.534994], [2.55653, 4.885724, 6.54436], [4.885576, 3.227709, 6.534204], [4.348005, 7.273305, 6.174158], [5.219453, 1.180466, 16.891984], [11.016154, 7.070169, 17.162078], [8.208907, 1.199499, 17.164203], [8.048753, 4.07843, 17.170196], [8.136339, 6.910678, 17.168896], [6.654796, 2.605353, 19.142149], [9.576947, -0.263735, 19.21299], [6.691429, 8.47122, 19.151574], [9.608976, 5.51657, 19.142552], [6.640051, -0.243647, 19.140818], [5.802757, 2.927817, 0.003088], [5.812673, 5.828336, 0.007893], [2.905378, 0.027667, 0.024723], [11.020566, 6.98647, 21.186941], [5.791096, 0.027034, 0.003255], [7.273144, 4.408549, 2.067992], [7.28867, 7.259222, 2.066787], [4.319796, 1.501231, 2.068662], [7.230465, -1.456965, 2.058873], [4.348258, 7.276869, 2.001369], [8.702344, 5.826081, 4.333683], [5.784948, 0.103582, 4.04588], [5.881025, 2.940694, 4.04464], [5.727722, 5.813448, 4.040924], [2.910473, -0.048513, 4.039117], [7.184679, 1.520582, 14.688059], [6.670745, 5.531113, 14.957563], [3.23413, 0.826534, 14.682504], [8.458692, 7.904537, 14.682649], [10.669761, 6.051411, 14.683587], [6.373658, 7.526988, 12.697776], [8.661549, 5.821573, 12.696893], [5.211361, 1.176015, 12.642694], [7.573862, -0.569782, 12.713144], [6.954869, 3.537051, 12.715637], [5.525804, -0.841277, 10.64378], [10.710134, 6.123332, 10.643364], [7.25141, 1.467768, 10.659547], [6.681667, 5.521744, 10.628097], [3.184169, 0.900699, 10.641505], [7.504494, -0.511341, 8.544156], [6.986961, 3.442461, 8.544653], [6.466923, 7.612145, 8.570098], [8.700385, 5.818078, 8.61702], [5.268197, 1.206139, 8.552537], [6.734032, 5.478391, 6.542608], [3.232314, 0.950114, 6.544819], [5.482559, -0.895939, 6.53334], [10.666005, 6.154998, 6.546409], [7.248205, 1.46749, 6.251225], [4.344658, 7.272833, 8.368832]]}, "relaxed_by_dft_angstrom": {"symbols": ["Ag", "Ag", "Ag", "Ag", "Ag", "Ag", "Ag", "Ag", "Ag", "Ag", "Ag", "Ag", "Ag", "Ag", "Ag", "Ag", "Ag", "Ag", "Ag", "Ag", "Ag", "Ag", "Ag", "Ag", "Ag", "Ag", "Ag", "Ag", "Ag", "Ag", "Ag", "Ag", "Ag", "Ag", "Ag", "Ag", "Ag", "Ag", "Ag", "Ag", "Ag", "Ag", "Ag", "Ag", "Ag", "Ag", "Ag", "Ag", "Ag", "Ag", "Ag", "Ag", "Ag", "Ag", "Ag", "Ag", "Ag", "Ag", "Ag", "Ag", "Ag", "Ag", "Ag", "Ag", "Ag", "Ag", "Ag", "Ag", "Ag", "Ag", "Ag", "Ag", "Ag", "Ag", "Ag", "Ag", "Ag", "Ag", "Ag", "Ag", "Ag", "Ag", "Ag", "Ag", "Ag", "Ag", "Ag", "Ag", "Ag", "Ag", "Ag", "Ag", "Ag", "Ag", "Ag", "Ag", "Ag", "Ag", "Ag", "Ag", "B"], "cell": [[8.707596, -2.902532, 0.0], [2.902532, 8.707596, 0.0], [2.322026, 1.161013, 21.199068]], "positions": [[11.026652, 4.085777, 16.883416], [5.211209, 4.168874, 17.162664], [5.302145, 7.01015, 17.155875], [2.241546, 1.175909, 17.168363], [11.040314, 1.110852, 17.167593], [12.4588, 5.510087, 19.141484], [6.670638, 5.544366, 19.215935], [9.597118, 2.665478, 19.151614], [3.80093, 2.612726, 19.139081], [3.741583, 5.563369, 19.140745], [-0.002735, 0.02331, 0.007624], [8.715697, 0.019311, -0.000363], [8.712455, 2.928969, 0.015274], [5.213363, 4.08327, 21.186973], [2.888877, 5.83416, 0.010389], [1.467506, 1.505955, 2.060471], [10.183393, 1.44951, 2.059867], [10.121373, 4.401652, 2.061944], [4.330501, 4.34403, 2.048398], [7.252224, 1.472086, 1.987393], [2.897354, 2.922832, 4.335495], [2.881324, 5.884084, 4.032346], [11.664204, 5.84487, 4.032817], [8.624591, 0.0082, 4.038445], [8.7166, 2.846296, 4.040873], [4.286478, 7.326954, 14.682478], [9.572714, -0.27334, 14.971386], [9.044555, 3.732848, 14.692913], [11.365462, 2.099232, 14.68634], [4.86062, 3.157935, 14.693968], [9.275915, 1.720082, 12.723642], [2.85667, 2.917286, 12.702306], [11.020449, 4.074183, 12.632117], [4.675452, 5.242717, 12.708353], [12.754818, 6.434431, 12.707169], [11.30861, 2.021884, 10.650554], [4.945728, 3.199259, 10.652982], [4.356459, 7.274141, 10.640376], [9.54198, -0.258636, 10.64001], [8.961666, 3.758131, 10.656011], [4.684694, 5.135617, 8.571025], [1.098541, 0.694435, 8.575516], [9.227808, 1.717037, 8.542914], [2.893224, 2.91563, 8.62034], [10.919442, 4.023312, 8.595793], [9.610359, -0.301422, 6.524423], [9.019158, 3.827865, 6.528498], [2.559424, 4.893747, 6.541166], [4.886816, 3.223953, 6.527757], [4.345784, 7.273496, 6.115765], [5.220169, 1.183961, 16.88687], [11.014015, 7.067737, 17.162442], [8.205234, 1.200523, 17.164661], [8.048901, 4.075985, 17.169563], [8.136482, 6.914138, 17.170475], [6.651832, 2.608303, 19.141547], [9.574321, -0.26425, 19.215505], [6.69171, 8.469697, 19.155812], [9.605858, 5.515702, 19.140749], [6.640583, -0.242895, 19.140586], [5.802339, 2.927016, 0.000395], [5.813673, 5.826634, 0.008014], [2.905584, 0.027155, 0.020793], [11.01769, 6.987216, 21.185954], [5.78944, 0.029858, -0.000496], [7.275122, 4.402856, 2.059561], [7.288474, 7.25932, 2.061663], [4.324042, 1.499853, 2.062217], [7.229995, -1.45317, 2.046641], [4.350687, 7.277515, 1.998711], [8.703533, 5.824714, 4.335568], [5.789512, 0.098071, 4.04152], [5.878751, 2.938744, 4.04074], [5.739955, 5.808892, 4.031067], [2.915151, -0.038107, 4.03407], [7.188489, 1.523577, 14.695503], [6.676284, 5.532261, 14.971169], [3.23091, 0.835938, 14.690815], [8.455571, 7.905679, 14.690774], [10.663202, 6.055289, 14.69227], [6.371711, 7.531944, 12.707638], [8.660934, 5.821929, 12.703126], [5.211552, 1.176623, 12.651237], [7.572943, -0.565817, 12.725949], [6.953705, 3.536814, 12.726431], [5.524678, -0.838988, 10.654295], [10.70989, 6.124284, 10.650614], [7.251335, 1.468744, 10.665383], [6.680848, 5.521797, 10.634708], [3.181476, 0.898472, 10.648341], [7.497539, -0.5136, 8.541616], [6.995112, 3.444239, 8.542055], [6.48018, 7.611301, 8.576318], [8.701063, 5.817751, 8.620716], [5.265238, 1.213148, 8.556375], [6.72546, 5.48166, 6.538992], [3.230796, 0.939674, 6.544214], [5.484606, -0.89524, 6.526878], [10.677114, 6.149519, 6.543685], [7.250151, 1.467556, 6.240379], [4.345526, 7.26934, 8.320902]]}}, {"cell": "Σ5(100) twist boundary with one B", "site": "in place of one Ag, 0.9 Å from site 1, with like sites only 2.71 Å apart, 8 neighbours at 2.33–2.60 Å and the next at 3.07", "energy_from_the_grain_eV": -0.074, "k_mesh": [4, 4, 2], "energy_eV": -752939.2998767131, "stress_GPa": [[1.6167, -0.0353, -0.3277], [-0.0353, 1.7161, 0.1045], [-0.3277, 0.1045, 0.7044]], "total_site_moment_bohr_magnetons": 0.0, "start_made_by": "relaxation in the learned potential PET-OMat", "start_angstrom": {"symbols": ["Ag", "Ag", "Ag", "B", "Ag", "Ag", "Ag", "Ag", "Ag", "Ag", "Ag", "Ag", "Ag", "Ag", "Ag", "Ag", "Ag", "Ag", "Ag", "Ag", "Ag", "Ag", "Ag", "Ag", "Ag", "Ag", "Ag", "Ag", "Ag", "Ag", "Ag", "Ag", "Ag", "Ag", "Ag", "Ag", "Ag", "Ag", "Ag", "Ag", "Ag", "Ag", "Ag", "Ag", "Ag", "Ag", "Ag", "Ag", "Ag", "Ag", "Ag", "Ag", "Ag", "Ag", "Ag", "Ag", "Ag", "Ag", "Ag", "Ag", "Ag", "Ag", "Ag", "Ag", "Ag", "Ag", "Ag", "Ag", "Ag", "Ag", "Ag", "Ag", "Ag", "Ag", "Ag", "Ag", "Ag", "Ag", "Ag", "Ag", "Ag", "Ag", "Ag", "Ag", "Ag", "Ag", "Ag", "Ag", "Ag", "Ag", "Ag", "Ag", "Ag", "Ag", "Ag", "Ag", "Ag", "Ag", "Ag", "Ag"], "cell": [[8.707596, -2.902532, 0.0], [2.902532, 8.707596, 0.0], [2.322026, 1.161013, 21.199068]], "positions": [[11.063592, 4.053036, 16.943426], [5.383175, 4.165549, 17.144507], [5.735254, 7.525247, 16.911796], [2.665984, 1.045587, 17.956788], [11.321068, 0.222465, 16.792193], [12.74243, 5.387205, 19.155442], [6.837673, 5.536627, 19.1222], [9.78722, 2.493809, 19.086484], [3.967737, 2.566485, 19.180583], [3.89875, 5.481429, 19.068329], [0.188804, -0.061135, 0.063647], [8.892634, -0.059147, 0.00762], [8.898983, 2.823333, -0.016969], [5.409302, 4.010702, 21.148624], [3.092173, 5.729779, 0.022631], [1.662154, 1.410767, 2.083517], [10.354, 1.378041, 2.065517], [10.295519, 4.294711, 2.097507], [4.518769, 4.243452, 2.036986], [7.414875, 1.406521, 1.999105], [2.985887, 2.862416, 4.295102], [3.103529, 5.798518, 4.048373], [11.81311, 5.769389, 4.088178], [8.794626, -0.073479, 4.016992], [8.906422, 2.741348, 4.135211], [4.054721, 7.374108, 14.722816], [9.290757, -0.112467, 14.69532], [8.852341, 3.863192, 14.634382], [11.089442, 2.152482, 14.778152], [4.640551, 3.27422, 14.692884], [9.042744, 1.858422, 12.657647], [2.652173, 3.025188, 12.678434], [10.816316, 4.188348, 12.659424], [4.43945, 5.344672, 12.727933], [12.517997, 6.521952, 12.715382], [11.107596, 2.158423, 10.626982], [4.720545, 3.320635, 10.641221], [4.13746, 7.374462, 10.649505], [9.346204, -0.175092, 10.625515], [8.777807, 3.899759, 10.628445], [4.425899, 5.364051, 8.551491], [0.943829, 0.656495, 8.571742], [9.056252, 1.867189, 8.578468], [2.717539, 3.026459, 8.620846], [10.858287, 4.181012, 8.539806], [9.441831, -0.21592, 6.617462], [8.814535, 3.943775, 6.577996], [2.326975, 4.997307, 6.518988], [4.722037, 3.364089, 6.513674], [4.228065, 7.317181, 6.326464], [5.041676, 1.145788, 16.9174], [12.305835, 6.710983, 16.764147], [8.371181, 1.011765, 17.09814], [8.186323, 3.927398, 17.2196], [8.512028, 6.732497, 17.05433], [6.81081, 2.44992, 19.101683], [9.790295, -0.413281, 19.144542], [6.963515, 8.401917, 19.217494], [9.83659, 5.405658, 19.131956], [6.899018, -0.41151, 19.066804], [5.968975, 2.813784, -0.054347], [6.023219, 5.715105, -0.013851], [3.129384, -0.055627, 0.0414], [11.220732, 6.87407, 21.187207], [5.99865, -0.092282, -0.043026], [7.451941, 4.281116, 2.068848], [7.463972, 7.173235, 2.064609], [4.507652, 1.403547, 2.079793], [7.405881, -1.548158, 2.053405], [4.542831, 7.201306, 2.017555], [8.788749, 5.760045, 4.297666], [5.999532, 0.000147, 4.05028], [6.000965, 2.865594, 4.10227], [5.902037, 5.720827, 4.015567], [3.10999, -0.159695, 4.131138], [6.97209, 1.666455, 14.797065], [6.533597, 5.600543, 14.93495], [2.911062, 0.978211, 14.817482], [8.145038, 8.043399, 14.698396], [10.393129, 6.221055, 14.824686], [6.12864, 7.657432, 12.728112], [8.45677, 5.946331, 12.694579], [4.971772, 1.292811, 12.677357], [7.295479, -0.450654, 12.705459], [6.733129, 3.632129, 12.707395], [5.28102, -0.742318, 10.638006], [10.522458, 6.223663, 10.636263], [7.022848, 1.569056, 10.637878], [6.447522, 5.638879, 10.627054], [2.964592, 0.984467, 10.638084], [7.325404, -0.443575, 8.551486], [6.747976, 3.559504, 8.573898], [6.151042, 7.673299, 8.574093], [8.523186, 5.934937, 8.617262], [5.046232, 1.275188, 8.540772], [6.538405, 5.586519, 6.617807], [3.008572, 1.04151, 6.572499], [5.228795, -0.810074, 6.518203], [10.533041, 6.266087, 6.50536], [7.129484, 1.510423, 6.333634]]}, "relaxed_by_dft_angstrom": {"symbols": ["Ag", "Ag", "Ag", "B", "Ag", "Ag", "Ag", "Ag", "Ag", "Ag", "Ag", "Ag", "Ag", "Ag", "Ag", "Ag", "Ag", "Ag", "Ag", "Ag", "Ag", "Ag", "Ag", "Ag", "Ag", "Ag", "Ag", "Ag", "Ag", "Ag", "Ag", "Ag", "Ag", "Ag", "Ag", "Ag", "Ag", "Ag", "Ag", "Ag", "Ag", "Ag", "Ag", "Ag", "Ag", "Ag", "Ag", "Ag", "Ag", "Ag", "Ag", "Ag", "Ag", "Ag", "Ag", "Ag", "Ag", "Ag", "Ag", "Ag", "Ag", "Ag", "Ag", "Ag", "Ag", "Ag", "Ag", "Ag", "Ag", "Ag", "Ag", "Ag", "Ag", "Ag", "Ag", "Ag", "Ag", "Ag", "Ag", "Ag", "Ag", "Ag", "Ag", "Ag", "Ag", "Ag", "Ag", "Ag", "Ag", "Ag", "Ag", "Ag", "Ag", "Ag", "Ag", "Ag", "Ag", "Ag", "Ag", "Ag"], "cell": [[8.707596, -2.902532, 0.0], [2.902532, 8.707596, 0.0], [2.322026, 1.161013, 21.199068]], "positions": [[11.073524, 4.02155, 16.947517], [5.381506, 4.19311, 17.13896], [5.722362, 7.481365, 16.922166], [2.674191, 1.041421, 17.920686], [11.307046, 0.270761, 16.796879], [12.739767, 5.388372, 19.150429], [6.848883, 5.532925, 19.12871], [9.786771, 2.487997, 19.085335], [3.972924, 2.574027, 19.17257], [3.900053, 5.484675, 19.066187], [0.194481, -0.063292, 0.054037], [8.896554, -0.064663, 0.004555], [8.902682, 2.82262, -0.013679], [5.408217, 4.009604, 21.152616], [3.089167, 5.732504, 0.021316], [1.665787, 1.406159, 2.085983], [10.354545, 1.376289, 2.070377], [10.296754, 4.298894, 2.10183], [4.514814, 4.241521, 2.040936], [7.419109, 1.406431, 2.001063], [2.986795, 2.857613, 4.30308], [3.104724, 5.794496, 4.053258], [11.812744, 5.771391, 4.093344], [8.801576, -0.070517, 4.022998], [8.907305, 2.747929, 4.136084], [4.052603, 7.374879, 14.726028], [9.289083, -0.108675, 14.695755], [8.845954, 3.862606, 14.626124], [11.087604, 2.15992, 14.768711], [4.639031, 3.272054, 14.699421], [9.046564, 1.858249, 12.649891], [2.650997, 3.019549, 12.677898], [10.815899, 4.19279, 12.651542], [4.437138, 5.344624, 12.72365], [12.521729, 6.521199, 12.718151], [11.106781, 2.158127, 10.625921], [4.719806, 3.321979, 10.639353], [4.137679, 7.37341, 10.647774], [9.344705, -0.176621, 10.623472], [8.776419, 3.899225, 10.628413], [4.423652, 5.3629, 8.548149], [0.94478, 0.656588, 8.571572], [9.052194, 1.864472, 8.581142], [2.716289, 3.027439, 8.623443], [10.854181, 4.179313, 8.542711], [9.437225, -0.21691, 6.617739], [8.812213, 3.94136, 6.578099], [2.3236, 4.997102, 6.518439], [4.725114, 3.360234, 6.512557], [4.22501, 7.315488, 6.322633], [5.07145, 1.148204, 16.918165], [12.259088, 6.721306, 16.768346], [8.356852, 1.013298, 17.101672], [8.190461, 3.929005, 17.208958], [8.533601, 6.740631, 17.052651], [6.810774, 2.462676, 19.104732], [9.791992, -0.413977, 19.144966], [6.971132, 8.393972, 19.216056], [9.844556, 5.403759, 19.129032], [6.905082, -0.409873, 19.064791], [5.97254, 2.815396, -0.045602], [6.025565, 5.71698, -0.006688], [3.128176, -0.057863, 0.037907], [11.22491, 6.876555, 21.185926], [5.998205, -0.090657, -0.040661], [7.450853, 4.279243, 2.070541], [7.466357, 7.170437, 2.069715], [4.51311, 1.399724, 2.083152], [7.412787, -1.545024, 2.0532], [4.542273, 7.199245, 2.018649], [8.788415, 5.758361, 4.306273], [6.005482, -0.00517, 4.05369], [5.998741, 2.864425, 4.101347], [5.906595, 5.716906, 4.01674], [3.116826, -0.160989, 4.136171], [6.979796, 1.661154, 14.79443], [6.528502, 5.602889, 14.924218], [2.900689, 0.976364, 14.861611], [8.146458, 8.047287, 14.698262], [10.385017, 6.220692, 14.816292], [6.12745, 7.665367, 12.731943], [8.453449, 5.946968, 12.684448], [4.966502, 1.295418, 12.678178], [7.293958, -0.451806, 12.69728], [6.7309, 3.627021, 12.701462], [5.278872, -0.74102, 10.635766], [10.522753, 6.226463, 10.632086], [7.020724, 1.56906, 10.636719], [6.444925, 5.637696, 10.628392], [2.96486, 0.983468, 10.637493], [7.321513, -0.443543, 8.548813], [6.74836, 3.563171, 8.57416], [6.149643, 7.669076, 8.575587], [8.519514, 5.935554, 8.619636], [5.043865, 1.276933, 8.542046], [6.535263, 5.587185, 6.613609], [3.00611, 1.03833, 6.573872], [5.230104, -0.806325, 6.517879], [10.535945, 6.260194, 6.506172], [7.128561, 1.513372, 6.33125]]}}, {"cell": "Σ5(100) twist boundary with one B", "site": "interstitial, 6 neighbours at 2.17–2.21 Å and the next at 3.41", "energy_from_the_grain_eV": -0.025, "k_mesh": [4, 4, 2], "energy_eV": -760543.1744138951, "stress_GPa": [[0.617, -0.0589, 0.0538], [-0.0589, 0.5553, -0.0844], [0.0538, -0.0844, -0.3229]], "total_site_moment_bohr_magnetons": 0.0, "start_made_by": "relaxation in the learned potential PET-OMat", "start_angstrom": {"symbols": ["Ag", "Ag", "Ag", "Ag", "Ag", "Ag", "Ag", "Ag", "Ag", "Ag", "Ag", "Ag", "Ag", "Ag", "Ag", "Ag", "Ag", "Ag", "Ag", "Ag", "Ag", "Ag", "Ag", "Ag", "Ag", "Ag", "Ag", "Ag", "Ag", "Ag", "Ag", "Ag", "Ag", "Ag", "Ag", "Ag", "Ag", "Ag", "Ag", "Ag", "Ag", "Ag", "Ag", "Ag", "Ag", "Ag", "Ag", "Ag", "Ag", "Ag", "Ag", "Ag", "Ag", "Ag", "Ag", "Ag", "Ag", "Ag", "Ag", "Ag", "Ag", "Ag", "Ag", "Ag", "Ag", "Ag", "Ag", "Ag", "Ag", "Ag", "Ag", "Ag", "Ag", "Ag", "Ag", "Ag", "Ag", "Ag", "Ag", "Ag", "Ag", "Ag", "Ag", "Ag", "Ag", "Ag", "Ag", "Ag", "Ag", "Ag", "Ag", "Ag", "Ag", "Ag", "Ag", "Ag", "Ag", "Ag", "Ag", "Ag", "B"], "cell": [[8.707596, -2.902532, 0.0], [2.902532, 8.707596, 0.0], [2.322026, 1.161013, 21.199068]], "positions": [[11.033922, 4.065766, 16.868975], [5.252705, 4.129914, 17.151994], [5.332047, 6.965087, 17.133033], [2.269417, 1.138427, 17.149056], [11.076247, 1.063602, 17.122737], [12.498959, 5.465758, 19.116105], [6.70804, 5.511665, 19.197576], [9.623019, 2.624002, 19.112124], [3.828251, 2.582947, 19.122849], [3.77023, 5.515539, 19.108819], [0.042978, -0.016274, -0.019288], [8.742267, -0.026664, 0.000838], [8.740783, 2.882818, -0.053461], [5.254996, 4.031409, 21.181137], [2.937872, 5.779055, -0.000832], [1.475252, 1.404298, 2.073162], [10.293891, 1.303247, 2.114598], [10.252199, 4.40613, 2.08877], [4.415391, 4.307836, 2.060571], [7.188437, 1.365207, 2.021501], [2.921006, 2.877186, 4.356247], [3.008635, 5.834709, 4.057065], [11.715212, 5.767459, 4.096008], [8.599209, -0.129013, 4.091741], [8.865129, 2.661403, 4.29116], [4.257422, 7.372258, 14.678721], [9.550661, -0.256657, 14.928689], [9.014516, 3.7762, 14.644666], [11.320754, 2.141514, 14.656145], [4.819527, 3.189572, 14.664901], [9.240203, 1.759345, 12.679157], [2.819957, 2.96441, 12.667953], [10.988345, 4.123107, 12.6129], [4.632711, 5.279098, 12.689211], [12.72689, 6.477982, 12.685987], [11.273081, 2.094548, 10.616966], [4.886174, 3.261038, 10.624015], [4.316299, 7.317019, 10.635771], [9.528442, -0.234297, 10.601306], [8.947047, 3.825394, 10.61766], [4.584071, 5.315366, 8.548267], [1.114082, 0.606251, 8.5517], [9.20559, 1.808725, 8.569298], [2.864884, 2.968917, 8.618891], [11.029347, 4.134067, 8.566888], [9.598974, -0.262992, 6.586924], [8.980345, 3.921914, 6.646236], [2.470445, 4.959901, 6.553487], [4.823416, 3.316639, 6.54363], [4.326367, 7.287417, 6.307303], [5.227986, 1.165575, 16.86909], [11.062081, 7.037028, 17.153452], [8.226312, 1.163953, 17.131578], [8.066978, 4.044906, 17.146064], [8.176074, 6.876821, 17.121755], [6.684969, 2.570878, 19.121069], [9.610293, -0.291621, 19.194765], [6.725438, 8.430665, 19.120891], [9.63439, 5.485788, 19.109127], [6.669848, -0.278687, 19.110015], [5.828924, 2.889938, -0.01091], [5.851018, 5.807355, -0.017244], [2.934736, -0.00488, -0.009565], [11.058308, 6.959508, 21.1672], [5.801713, -0.014393, -0.020471], [7.297636, 4.461963, 2.097101], [7.311209, 7.283612, 2.067415], [4.308812, 1.477795, 2.095852], [7.244074, -1.505921, 2.057981], [4.42457, 7.237972, 1.998598], [8.728776, 5.814257, 4.375535], [5.780463, 0.072308, 4.092757], [5.952491, 2.928696, 4.101065], [5.788425, 5.819502, 4.073184], [2.929905, -0.077046, 4.106563], [7.159942, 1.568177, 14.673618], [6.649119, 5.547922, 14.927691], [3.209964, 0.872945, 14.643666], [8.420808, 7.947676, 14.651802], [10.625333, 6.092452, 14.66791], [6.336811, 7.560395, 12.682442], [8.628967, 5.864726, 12.66672], [5.182318, 1.222437, 12.612158], [7.540882, -0.525028, 12.688433], [6.920567, 3.577153, 12.683841], [5.467465, -0.807297, 10.627401], [10.704146, 6.16634, 10.625071], [7.215272, 1.51274, 10.635255], [6.617534, 5.569113, 10.604904], [3.140818, 0.921897, 10.620594], [7.50002, -0.488284, 8.563128], [6.893538, 3.502925, 8.569922], [6.299532, 7.607871, 8.565385], [8.669683, 5.881088, 8.644058], [5.205629, 1.215964, 8.563188], [6.679345, 5.519419, 6.595313], [3.197332, 0.98071, 6.582117], [5.4031, -0.880896, 6.580839], [10.656632, 6.229314, 6.553198], [7.199108, 1.474594, 6.346369], [8.754581, 2.849755, 2.134652]]}, "relaxed_by_dft_angstrom": {"symbols": ["Ag", "Ag", "Ag", "Ag", "Ag", "Ag", "Ag", "Ag", "Ag", "Ag", "Ag", "Ag", "Ag", "Ag", "Ag", "Ag", "Ag", "Ag", "Ag", "Ag", "Ag", "Ag", "Ag", "Ag", "Ag", "Ag", "Ag", "Ag", "Ag", "Ag", "Ag", "Ag", "Ag", "Ag", "Ag", "Ag", "Ag", "Ag", "Ag", "Ag", "Ag", "Ag", "Ag", "Ag", "Ag", "Ag", "Ag", "Ag", "Ag", "Ag", "Ag", "Ag", "Ag", "Ag", "Ag", "Ag", "Ag", "Ag", "Ag", "Ag", "Ag", "Ag", "Ag", "Ag", "Ag", "Ag", "Ag", "Ag", "Ag", "Ag", "Ag", "Ag", "Ag", "Ag", "Ag", "Ag", "Ag", "Ag", "Ag", "Ag", "Ag", "Ag", "Ag", "Ag", "Ag", "Ag", "Ag", "Ag", "Ag", "Ag", "Ag", "Ag", "Ag", "Ag", "Ag", "Ag", "Ag", "Ag", "Ag", "Ag", "B"], "cell": [[8.707596, -2.902532, 0.0], [2.902532, 8.707596, 0.0], [2.322026, 1.161013, 21.199068]], "positions": [[11.033384, 4.068932, 16.856774], [5.244366, 4.132518, 17.145303], [5.333257, 6.968355, 17.126248], [2.266864, 1.132759, 17.141956], [11.074961, 1.061738, 17.113151], [12.496937, 5.464805, 19.111899], [6.705382, 5.511871, 19.193938], [9.618853, 2.627124, 19.104215], [3.825114, 2.581474, 19.113402], [3.765525, 5.514388, 19.102339], [0.040714, -0.018474, -0.024065], [8.741787, -0.025779, -0.001485], [8.734651, 2.883426, -0.063595], [5.252625, 4.02926, 21.174205], [2.92866, 5.776772, -7.9e-05], [1.471042, 1.392058, 2.073489], [10.303805, 1.281333, 2.123023], [10.260818, 4.4106, 2.092557], [4.418524, 4.313239, 2.055561], [7.177135, 1.354307, 2.015472], [2.92814, 2.87376, 4.372232], [3.010045, 5.828599, 4.058575], [11.71485, 5.761173, 4.105086], [8.598075, -0.139518, 4.09588], [8.882341, 2.64156, 4.31968], [4.260419, 7.373864, 14.680688], [9.552488, -0.258791, 14.93111], [9.014738, 3.777136, 14.645315], [11.323216, 2.140598, 14.655857], [4.818583, 3.192736, 14.665068], [9.241457, 1.76042, 12.679962], [2.820414, 2.962453, 12.665882], [10.990204, 4.125218, 12.611615], [4.631752, 5.281385, 12.687537], [12.725962, 6.476591, 12.686878], [11.273869, 2.094094, 10.618978], [4.885783, 3.261369, 10.625639], [4.317372, 7.320092, 10.63463], [9.528634, -0.234719, 10.604686], [8.947409, 3.82273, 10.619734], [4.583245, 5.314155, 8.553], [1.116657, 0.612616, 8.556896], [9.208881, 1.806781, 8.572667], [2.867807, 2.969382, 8.623807], [11.027776, 4.137877, 8.577098], [9.599885, -0.258878, 6.58628], [8.98166, 3.926152, 6.651828], [2.478339, 4.967238, 6.557248], [4.83168, 3.316783, 6.541101], [4.325034, 7.28832, 6.309506], [5.224301, 1.165628, 16.860343], [11.058775, 7.042005, 17.146624], [8.226098, 1.169613, 17.12195], [8.060336, 4.047463, 17.136003], [8.175433, 6.880823, 17.115786], [6.681594, 2.572945, 19.108487], [9.610172, -0.289569, 19.18902], [6.722613, 8.430045, 19.119134], [9.63342, 5.487382, 19.100428], [6.668311, -0.276738, 19.100464], [5.827635, 2.891188, -0.014693], [5.853849, 5.807417, -0.023425], [2.935855, -0.00309, -0.017589], [11.059928, 6.959124, 21.163472], [5.798335, -0.011787, -0.029963], [7.29733, 4.473545, 2.095173], [7.312509, 7.289783, 2.068116], [4.304113, 1.485476, 2.102883], [7.243606, -1.507321, 2.055546], [4.429191, 7.234538, 1.99545], [8.728817, 5.819702, 4.385728], [5.777933, 0.072305, 4.099272], [5.967122, 2.932108, 4.099504], [5.790286, 5.81623, 4.08073], [2.930988, -0.078857, 4.115949], [7.160982, 1.568833, 14.673499], [6.648049, 5.548931, 14.930853], [3.209477, 0.874582, 14.643722], [8.420431, 7.945795, 14.651805], [10.625357, 6.096233, 14.669325], [6.337399, 7.561797, 12.684278], [8.629076, 5.86343, 12.664045], [5.183654, 1.223597, 12.610425], [7.53864, -0.521962, 12.688224], [6.918912, 3.575471, 12.685309], [5.465626, -0.806032, 10.630225], [10.70319, 6.170229, 10.6277], [7.216019, 1.513892, 10.632965], [6.616106, 5.567222, 10.608108], [3.141042, 0.920237, 10.623706], [7.50002, -0.488295, 8.567203], [6.894253, 3.504204, 8.572799], [6.298868, 7.606317, 8.570381], [8.668004, 5.8834, 8.653017], [5.203296, 1.215138, 8.570069], [6.676201, 5.523537, 6.598463], [3.19911, 0.976692, 6.585732], [5.404655, -0.88039, 6.583457], [10.661687, 6.229592, 6.557895], [7.193793, 1.473544, 6.348484], [8.756007, 2.840496, 2.146847]]}}], "run_times": ["r²SCAN equation of state in the DFT code (1 atoms): 14 s on 16 vCPUs (Intel Xeon).", "vibrations with the learned potential PET-OMat (108 atoms): 63 s on 16 vCPUs (Intel Xeon).", "search for sites, and vibrations, with the learned potential PET-OMat, 4 runs (88 to 108 atoms): 121 to 409 s each on 16 vCPUs (AMD EPYC).", "r²SCAN relaxation, 16 runs (88 to 109 atoms): 119 to 790 s each on 16 vCPUs (AMD EPYC, Intel Xeon).", "search for the boundary's structure with the learned potential PET-OMat, 3 runs (88 to 100 atoms): 48 to 56 s each on 16 vCPUs (Intel Xeon)."]}